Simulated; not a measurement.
{"material": "Au in Ti at 850 K", "family": "solutes at the grain boundaries of liners, plugs and other chip metals", "design": {"metal": "Ti", "solute": "Au", "kelvin": 850}, "subject": "A solute's segregation to high-angle grain boundaries of a metal", "method": "The DFT code: r²SCAN with PAW at 420 eV and Gaussian smearing of 0.2 eV, extrapolated to none, with spin where the host is Co, and a starting spin on solutes that may keep one. One solute lies in a crystal of 96 to 128 atoms, or at one of three high-angle boundaries in a periodic bicrystal of 80 to 112. The learned potential PET-OMat (or PET-MAD, for Ti, and for O and F in Co, Mo and W) picks up to four sites at each, and DFT relaxes them. The boundaries' widths, the harmonic vibrations and the thermal expansion come from such a potential. White and Coghlan's isotherm combines the sites. Each energy is corrected, from DFT's stress, for the strain that the cell would release if the grain could swell or the boundary widen. The boundary's stiffness is the potential's.", "check_against_measurements": {"summary": "No usable free energy of one solute was found measured in any of these metals, so the checks are on others. On fourteen pairs in Cu, Ni, Al, Pt and Nb, the change between two solutes was 0.28 eV off, against 0.46 for predicting no change, and on ten in Fe it was 0.55 against 0.35, mostly since P and S were 1.1 and 0.7 eV too strong, with nearly every large change in the right direction. The measured values were about 0.6 of ours, so the error grows with the strength. Four pairs in hcp metals were checked, which is too few for a verdict. Ca and Y in Mg (−0.37 and −0.25 eV) were near the −0.32 and −0.27 that we derived from single boundaries' profiles (Mouhib 2024, whose own value from the peak is about −0.16, and Robson 2016). Co and Cr in Zr were too strong by 1.2 and 0.5 eV, against tracer diffusion's −0.07 and 0 (Corvalán Moya 2007), and the cause is unchecked. In an as-grown Ru film, which needn't be at equilibrium, one impurity that segregates in our calculation wasn't enriched at the boundaries (Wang and co-workers). Nothing checks the deepest site or the added volume, and the clean boundaries' energies, which the reports print, failed a check against hot metals, by threefold in W and Mo.", "properties": {"free energy of segregation to the boundaries": {"bar": "unchecked", "least_change_taken_as_resolved": "0.7 eV"}}, "failed": {"a clean boundary's energy": "an error in a change of 0.60 in the logarithm, against a bar of 0.30 and 0.50 for predicting no change"}}, "limits": "Three ordered boundaries stand for a polycrystal's. The sites fill independently, so solutes neither attract nor repel one another, beyond their own images 5 to 10 Å away. Whether the solute would dissolve or precipitate isn't tested. A site is set aside if the boundary rebuilds around it and stays so without the solute. In the small cell one grain can slide about 1 Å towards a solute. Such sites are kept, and their number is rough. A solute with no preference comes out near −0.05 eV, since the sites that are counted can make several monolayers. The boundaries in Ti, hcp Co and Au include twins or other boundaries of low energy, since some that are more general rebuild in the potential. r²SCAN in the DFT code gives hcp Co a fault of −75 mJ/m², against a measured 27 (Korner 1983), and magnetises Pd, which is held nonmagnetic here. The causes are unchecked. A solute with spin starts from one state in each cell, and no lower one is sought. In test cells of non-magnetic metals, of which only Cu's had a grain boundary, other starts lowered none by more than 0.13 eV, except Co in Au (0.7 eV). At the twist boundaries of Ti and hcp Co, the k-mesh lacks some of the cell's symmetry along its long axis, which the DFT code may warn of. The effect wasn't measured.", "values": [{"property": "volume that one dissolved atom adds", "value": -1.833, "unit": "Å³"}, {"property": "free energy of segregation to the boundaries", "value": -0.344, "unit": "eV"}, {"property": "segregation energy at the deepest site that was calculated", "value": -0.356, "unit": "eV"}], "free_energy_of_segregation_eV_by_kelvin": {"400": -0.319, "500": -0.318, "600": -0.322, "700": -0.328, "800": -0.338, "900": -0.351}, "report": "Ti is hcp here, with a = 2.935 Å, c = 4.637 Å and a bulk modulus of 118 GPa.\nIn the grain, Au (in place of one Ti, 12 neighbours at 2.87–2.93 Å and the next at 4.16) changes the volume by -1.83 Å³, or -11% of one Ti atom's. The learned potential PET-MAD relaxed that cell, and r²SCAN relaxed it further.\nThe energy to move one Au from the grain to each site, without vibrations, so that a negative one attracts it. The learned potential PET-MAD picked and first relaxed these sites, and r²SCAN in the DFT code relaxed them further wherever its forces asked for that. A site's number names a place in that clean boundary, and is the same for every solute in this metal. Its count can take in other sites that are nearly alike.\n  Σ13(31-40) tilt, clean 0.84 J/m² at 0 K:\n    -0.24 eV, counted as 2.0 sites/nm² (in place of one Ti, 0.0 Å from site 10, 12 neighbours at 2.71–3.21 Å and the next at 4.03)\n    -0.13 eV, counted as 2.0 sites/nm² (in place of one Ti, 0.1 Å from site 14, 12 neighbours at 2.67–3.12 Å and the next at 4.15)\n    -0.05 eV, counted as 2.0 sites/nm² (in place of one Ti, 0.0 Å from site 17, 12 neighbours at 2.70–3.01 Å and the next at 4.13)\n    +0.34 eV, counted as 2.0 sites/nm² (interstitial, 12 neighbours at 2.61–3.32 Å and the next at 3.80)\n  (10-11) twin, clean 0.12 J/m² at 0 K:\n    -0.16 eV, counted as 6.4 sites/nm² (in place of one Ti, 0.1 Å from site 2, with like sites only 2.94 Å apart, 11 neighbours at 2.70–2.97 Å and the next at 4.01)\n    -0.03 eV, counted as 25.8 sites/nm² (in place of one Ti, 0.0 Å from site 8, with like sites only 2.86 Å apart, 12 neighbours at 2.84–2.96 Å and the next at 4.15)\n    +0.01 eV, counted as 12.9 sites/nm² (in place of one Ti, 0.0 Å from site 8, with like sites only 2.88 Å apart, 12 neighbours at 2.84–2.97 Å and the next at 4.14)\n  Σ7(0001) twist, clean 0.39 J/m² at 0 K:\n    -0.36 eV, counted as 23.0 sites/nm² (in place of one Ti, with the grains slid, 12 neighbours at 2.69–3.12 Å and the next at 3.93)\n    -0.05 eV, counted as 11.5 sites/nm² (in place of one Ti, 0.1 Å from site 6, with like sites only 2.92 Å apart, 12 neighbours at 2.78–3.04 Å and the next at 4.14)\n    +0.00 eV, counted as 7.7 sites/nm² (in place of one Ti, 0.0 Å from site 7, with like sites only 2.84 Å apart, 12 neighbours at 2.85–2.99 Å and the next at 4.14)\nTo the three boundaries together, at 850 K and a quarter of a monolayer, the free energy of segregation is -0.34 eV. It would be -0.31 without the vibrations and thermal expansion, which are the learned potential's, on the structures that it relaxed.", "cells": [{"cell": "clean grain", "k_mesh": [5, 5, 4], "energy_eV": -240419.26746947475, "stress_GPa": [[-0.0823, -0.0, 0.0], [-0.0, -0.0823, 0.0], [0.0, 0.0, -0.0944]], "total_site_moment_bohr_magnetons": 0.0, "start_made_by": "the ideal lattice", "start_angstrom": {"symbols": ["Ti", "Ti", "Ti", "Ti", "Ti", "Ti", "Ti", "Ti", "Ti", "Ti", "Ti", "Ti", "Ti", "Ti", "Ti", "Ti", "Ti", "Ti", "Ti", "Ti", "Ti", "Ti", "Ti", "Ti", "Ti", "Ti", "Ti", "Ti", "Ti", "Ti", "Ti", "Ti", "Ti", "Ti", "Ti", "Ti", "Ti", "Ti", "Ti", "Ti", "Ti", "Ti", "Ti", "Ti", "Ti", "Ti", "Ti", "Ti", "Ti", "Ti", "Ti", "Ti", "Ti", "Ti", "Ti", "Ti", "Ti", "Ti", "Ti", "Ti", "Ti", "Ti", "Ti", "Ti", "Ti", "Ti", "Ti", "Ti", "Ti", "Ti", "Ti", "Ti", "Ti", "Ti", "Ti", "Ti", "Ti", "Ti", "Ti", "Ti", "Ti", "Ti", "Ti", "Ti", "Ti", "Ti", "Ti", "Ti", "Ti", "Ti", "Ti", "Ti", "Ti", "Ti", "Ti", "Ti"], "cell": [[11.7404, 0.0, 0.0], [-5.8702, 10.167485, 0.0], [0.0, 0.0, 13.9107]], "positions": [[0.0, 0.0, 0.0], [0.0, 1.694581, 2.31845], [0.0, 0.0, 4.6369], [0.0, 1.694581, 6.95535], [0.0, 0.0, 9.2738], [0.0, 1.694581, 11.59225], [-1.46755, 2.541871, 0.0], [-1.46755, 4.236452, 2.31845], [-1.46755, 2.541871, 4.6369], [-1.46755, 4.236452, 6.95535], [-1.46755, 2.541871, 9.2738], [-1.46755, 4.236452, 11.59225], [-2.9351, 5.083742, 0.0], [-2.9351, 6.778323, 2.31845], [-2.9351, 5.083742, 4.6369], [-2.9351, 6.778323, 6.95535], [-2.9351, 5.083742, 9.2738], [-2.9351, 6.778323, 11.59225], [-4.40265, 7.625613, 0.0], [-4.40265, 9.320194, 2.31845], [-4.40265, 7.625613, 4.6369], [-4.40265, 9.320194, 6.95535], [-4.40265, 7.625613, 9.2738], [-4.40265, 9.320194, 11.59225], [2.9351, 0.0, 0.0], [2.9351, 1.694581, 2.31845], [2.9351, 0.0, 4.6369], [2.9351, 1.694581, 6.95535], [2.9351, 0.0, 9.2738], [2.9351, 1.694581, 11.59225], [1.46755, 2.541871, 0.0], [1.46755, 4.236452, 2.31845], [1.46755, 2.541871, 4.6369], [1.46755, 4.236452, 6.95535], [1.46755, 2.541871, 9.2738], [1.46755, 4.236452, 11.59225], [0.0, 5.083742, 0.0], [0.0, 6.778323, 2.31845], [0.0, 5.083742, 4.6369], [0.0, 6.778323, 6.95535], [0.0, 5.083742, 9.2738], [0.0, 6.778323, 11.59225], [-1.46755, 7.625613, 0.0], [-1.46755, 9.320194, 2.31845], [-1.46755, 7.625613, 4.6369], [-1.46755, 9.320194, 6.95535], [-1.46755, 7.625613, 9.2738], [-1.46755, 9.320194, 11.59225], [5.8702, 0.0, 0.0], [5.8702, 1.694581, 2.31845], [5.8702, 0.0, 4.6369], [5.8702, 1.694581, 6.95535], [5.8702, 0.0, 9.2738], [5.8702, 1.694581, 11.59225], [4.40265, 2.541871, 0.0], [4.40265, 4.236452, 2.31845], [4.40265, 2.541871, 4.6369], [4.40265, 4.236452, 6.95535], [4.40265, 2.541871, 9.2738], [4.40265, 4.236452, 11.59225], [2.9351, 5.083742, 0.0], [2.9351, 6.778323, 2.31845], [2.9351, 5.083742, 4.6369], [2.9351, 6.778323, 6.95535], [2.9351, 5.083742, 9.2738], [2.9351, 6.778323, 11.59225], [1.46755, 7.625613, 0.0], [1.46755, 9.320194, 2.31845], [1.46755, 7.625613, 4.6369], [1.46755, 9.320194, 6.95535], [1.46755, 7.625613, 9.2738], [1.46755, 9.320194, 11.59225], [8.8053, 0.0, 0.0], [8.8053, 1.694581, 2.31845], [8.8053, 0.0, 4.6369], [8.8053, 1.694581, 6.95535], [8.8053, 0.0, 9.2738], [8.8053, 1.694581, 11.59225], [7.33775, 2.541871, 0.0], [7.33775, 4.236452, 2.31845], [7.33775, 2.541871, 4.6369], [7.33775, 4.236452, 6.95535], [7.33775, 2.541871, 9.2738], [7.33775, 4.236452, 11.59225], [5.8702, 5.083742, 0.0], [5.8702, 6.778323, 2.31845], [5.8702, 5.083742, 4.6369], [5.8702, 6.778323, 6.95535], [5.8702, 5.083742, 9.2738], [5.8702, 6.778323, 11.59225], [4.40265, 7.625613, 0.0], [4.40265, 9.320194, 2.31845], [4.40265, 7.625613, 4.6369], [4.40265, 9.320194, 6.95535], [4.40265, 7.625613, 9.2738], [4.40265, 9.320194, 11.59225]]}, "relaxed_by_dft_angstrom": {"symbols": ["Ti", "Ti", "Ti", "Ti", "Ti", "Ti", "Ti", "Ti", "Ti", "Ti", "Ti", "Ti", "Ti", "Ti", "Ti", "Ti", "Ti", "Ti", "Ti", "Ti", "Ti", "Ti", "Ti", "Ti", "Ti", "Ti", "Ti", "Ti", "Ti", "Ti", "Ti", "Ti", "Ti", "Ti", "Ti", "Ti", "Ti", "Ti", "Ti", "Ti", "Ti", "Ti", "Ti", "Ti", "Ti", "Ti", "Ti", "Ti", "Ti", "Ti", "Ti", "Ti", "Ti", "Ti", "Ti", "Ti", "Ti", "Ti", "Ti", "Ti", "Ti", "Ti", "Ti", "Ti", "Ti", "Ti", "Ti", "Ti", "Ti", "Ti", "Ti", "Ti", "Ti", "Ti", "Ti", "Ti", "Ti", "Ti", "Ti", "Ti", "Ti", "Ti", "Ti", "Ti", "Ti", "Ti", "Ti", "Ti", "Ti", "Ti", "Ti", "Ti", "Ti", "Ti", "Ti", "Ti"], "cell": [[11.7404, 0.0, 0.0], [-5.8702, 10.167485, 0.0], [0.0, 0.0, 13.9107]], "positions": [[-0.0, -0.0, -0.0], [0.0, 1.694581, 2.31845], [-0.0, -0.0, 4.6369], [0.0, 1.694581, 6.95535], [-0.0, -0.0, 9.2738], [0.0, 1.694581, 11.59225], [-1.46755, 2.541871, -0.0], [-1.46755, 4.236452, 2.31845], [-1.46755, 2.541871, 4.6369], [-1.46755, 4.236452, 6.95535], [-1.46755, 2.541871, 9.2738], [-1.46755, 4.236452, 11.59225], [-2.9351, 5.083742, -0.0], [-2.9351, 6.778323, 2.31845], [-2.9351, 5.083742, 4.6369], [-2.9351, 6.778323, 6.95535], [-2.9351, 5.083742, 9.2738], [-2.9351, 6.778323, 11.59225], [-4.40265, 7.625613, -0.0], [-4.40265, 9.320194, 2.31845], [-4.40265, 7.625613, 4.6369], [-4.40265, 9.320194, 6.95535], [-4.40265, 7.625613, 9.2738], [-4.40265, 9.320194, 11.59225], [2.9351, -0.0, -0.0], [2.9351, 1.694581, 2.31845], [2.9351, -0.0, 4.6369], [2.9351, 1.694581, 6.95535], [2.9351, -0.0, 9.2738], [2.9351, 1.694581, 11.59225], [1.46755, 2.541871, -0.0], [1.46755, 4.236452, 2.31845], [1.46755, 2.541871, 4.6369], [1.46755, 4.236452, 6.95535], [1.46755, 2.541871, 9.2738], [1.46755, 4.236452, 11.59225], [-0.0, 5.083742, -0.0], [-0.0, 6.778323, 2.31845], [-0.0, 5.083742, 4.6369], [-0.0, 6.778323, 6.95535], [-0.0, 5.083742, 9.2738], [-0.0, 6.778323, 11.59225], [-1.46755, 7.625613, -0.0], [-1.46755, 9.320194, 2.31845], [-1.46755, 7.625613, 4.6369], [-1.46755, 9.320194, 6.95535], [-1.46755, 7.625613, 9.2738], [-1.46755, 9.320194, 11.59225], [5.8702, -0.0, -0.0], [5.8702, 1.694581, 2.31845], [5.8702, -0.0, 4.6369], [5.8702, 1.694581, 6.95535], [5.8702, -0.0, 9.2738], [5.8702, 1.694581, 11.59225], [4.40265, 2.541871, -0.0], [4.40265, 4.236452, 2.31845], [4.40265, 2.541871, 4.6369], [4.40265, 4.236452, 6.95535], [4.40265, 2.541871, 9.2738], [4.40265, 4.236452, 11.59225], [2.9351, 5.083742, -0.0], [2.9351, 6.778323, 2.31845], [2.9351, 5.083742, 4.6369], [2.9351, 6.778323, 6.95535], [2.9351, 5.083742, 9.2738], [2.9351, 6.778323, 11.59225], [1.46755, 7.625613, -0.0], [1.46755, 9.320194, 2.31845], [1.46755, 7.625613, 4.6369], [1.46755, 9.320194, 6.95535], [1.46755, 7.625613, 9.2738], [1.46755, 9.320194, 11.59225], [8.8053, -0.0, -0.0], [8.8053, 1.694581, 2.31845], [8.8053, -0.0, 4.6369], [8.8053, 1.694581, 6.95535], [8.8053, -0.0, 9.2738], [8.8053, 1.694581, 11.59225], [7.33775, 2.541871, -0.0], [7.33775, 4.236452, 2.31845], [7.33775, 2.541871, 4.6369], [7.33775, 4.236452, 6.95535], [7.33775, 2.541871, 9.2738], [7.33775, 4.236452, 11.59225], [5.8702, 5.083742, -0.0], [5.8702, 6.778323, 2.31845], [5.8702, 5.083742, 4.6369], [5.8702, 6.778323, 6.95535], [5.8702, 5.083742, 9.2738], [5.8702, 6.778323, 11.59225], [4.40265, 7.625613, -0.0], [4.40265, 9.320194, 2.31845], [4.40265, 7.625613, 4.6369], [4.40265, 9.320194, 6.95535], [4.40265, 7.625613, 9.2738], [4.40265, 9.320194, 11.59225]]}}, {"cell": "grain with one Au", "site": "in place of one Ti, 12 neighbours at 2.87–2.93 Å and the next at 4.16", "energy_from_the_grain_eV": 0.0, "k_mesh": [5, 5, 4], "energy_eV": -251079.27013390325, "stress_GPa": [[0.1084, 0.0, -0.0], [0.0, 0.1084, -0.0], [-0.0, -0.0, -0.0866]], "total_site_moment_bohr_magnetons": 0.0, "start_made_by": "relaxation in the learned potential PET-MAD", "start_angstrom": {"symbols": ["Au", "Ti", "Ti", "Ti", "Ti", "Ti", "Ti", "Ti", "Ti", "Ti", "Ti", "Ti", "Ti", "Ti", "Ti", "Ti", "Ti", "Ti", "Ti", "Ti", "Ti", "Ti", "Ti", "Ti", "Ti", "Ti", "Ti", "Ti", "Ti", "Ti", "Ti", "Ti", "Ti", "Ti", "Ti", "Ti", "Ti", "Ti", "Ti", "Ti", "Ti", "Ti", "Ti", "Ti", "Ti", "Ti", "Ti", "Ti", "Ti", "Ti", "Ti", "Ti", "Ti", "Ti", "Ti", "Ti", "Ti", "Ti", "Ti", "Ti", "Ti", "Ti", "Ti", "Ti", "Ti", "Ti", "Ti", "Ti", "Ti", "Ti", "Ti", "Ti", "Ti", "Ti", "Ti", "Ti", "Ti", "Ti", "Ti", "Ti", "Ti", "Ti", "Ti", "Ti", "Ti", "Ti", "Ti", "Ti", "Ti", "Ti", "Ti", "Ti", "Ti", "Ti", "Ti", "Ti"], "cell": [[11.7404, 0.0, 0.0], [-5.8702, 10.167485, 0.0], [0.0, 0.0, 13.9107]], "positions": [[0.000944, 0.003896, 0.004883], [0.000944, 1.6772, 2.327322], [0.000944, 0.003896, 4.600378], [0.000944, 1.694449, 6.960233], [0.000944, 0.003896, 9.320088], [0.000944, 1.6772, 11.593144], [-1.509372, 2.509659, 0.004883], [-1.461954, 4.226332, 2.317879], [-1.459574, 2.547387, 4.643199], [-1.464618, 4.242152, 6.960233], [-1.459574, 2.547387, 9.277267], [-1.461954, 4.226332, 11.602587], [-2.923609, 5.093728, 0.004883], [-2.943968, 6.793256, 2.317879], [-2.936211, 5.086452, 4.635429], [-2.9316, 6.783039, 6.960233], [-2.936211, 5.086452, 9.285038], [-2.943968, 6.793256, 11.602587], [-4.454359, 7.610527, 0.004883], [-4.420132, 9.334729, 2.327322], [-4.396787, 7.63479, 4.643199], [-4.405194, 9.326105, 6.960233], [-4.396787, 7.63479, 9.277267], [-4.420132, 9.334729, 11.593144], [2.926157, 0.058986, 0.004883], [2.958254, 1.7113, 2.348445], [2.933931, -0.003004, 4.643199], [2.935272, 1.698031, 6.960233], [2.933931, -0.003004, 9.277267], [2.958254, 1.7113, 11.572021], [1.51126, 2.509659, 0.004883], [1.463842, 4.226332, 2.317879], [1.461462, 2.547387, 4.643199], [1.466506, 4.242152, 6.960233], [1.461462, 2.547387, 9.277267], [1.463842, 4.226332, 11.602587], [0.000944, 5.052793, 0.004883], [0.000944, 6.782219, 2.30003], [0.000944, 5.093135, 4.635475], [0.000944, 6.782219, 6.960233], [0.000944, 5.093135, 9.284991], [0.000944, 6.782219, 11.620436], [-1.496783, 7.646932, 0.004883], [-1.48107, 9.32707, 2.317879], [-1.461846, 7.626762, 4.635475], [-1.466038, 9.321467, 6.960233], [-1.461846, 7.626762, 9.284991], [-1.48107, 9.32707, 11.602587], [5.871144, -0.008283, 0.004883], [5.871144, 1.698571, 2.316828], [5.871144, 0.006268, 4.635429], [5.871144, 1.694722, 6.960233], [5.871144, 0.006268, 9.285038], [5.871144, 1.698571, 11.603639], [4.389936, 2.537882, 0.004883], [4.403675, 4.240301, 2.316828], [4.408865, 2.54881, 4.64879], [4.400343, 4.242225, 6.960233], [4.408865, 2.54881, 9.271676], [4.403675, 4.240301, 11.603639], [2.925497, 5.093728, 0.004883], [2.945856, 6.793256, 2.317879], [2.938099, 5.086452, 4.635429], [2.933488, 6.783039, 6.960233], [2.938099, 5.086452, 9.285038], [2.945856, 6.793256, 11.602587], [1.498671, 7.646932, 0.004883], [1.482959, 9.32707, 2.317879], [1.463734, 7.626762, 4.635475], [1.467926, 9.321467, 6.960233], [1.463734, 7.626762, 9.284991], [1.482959, 9.32707, 11.602587], [8.816132, 0.058986, 0.004883], [8.784034, 1.7113, 2.348445], [8.808357, -0.003004, 4.643199], [8.807016, 1.698031, 6.960233], [8.808357, -0.003004, 9.277267], [8.784034, 1.7113, 11.572021], [7.352352, 2.537882, 0.004883], [7.338613, 4.240301, 2.316828], [7.333424, 2.54881, 4.64879], [7.341946, 4.242225, 6.960233], [7.333424, 2.54881, 9.271676], [7.338613, 4.240301, 11.603639], [5.871144, 5.10341, 0.004883], [5.871144, 6.756574, 2.348445], [5.871144, 5.081553, 4.64879], [5.871144, 6.783111, 6.960233], [5.871144, 5.081553, 9.271676], [5.871144, 6.756574, 11.572021], [4.456247, 7.610527, 0.004883], [4.422021, 9.334729, 2.327322], [4.398675, 7.63479, 4.643199], [4.407083, 9.326105, 6.960233], [4.398675, 7.63479, 9.277267], [4.422021, 9.334729, 11.593144]]}, "relaxed_by_dft_angstrom": {"symbols": ["Au", "Ti", "Ti", "Ti", "Ti", "Ti", "Ti", "Ti", "Ti", "Ti", "Ti", "Ti", "Ti", "Ti", "Ti", "Ti", "Ti", "Ti", "Ti", "Ti", "Ti", "Ti", "Ti", "Ti", "Ti", "Ti", "Ti", "Ti", "Ti", "Ti", "Ti", "Ti", "Ti", "Ti", "Ti", "Ti", "Ti", "Ti", "Ti", "Ti", "Ti", "Ti", "Ti", "Ti", "Ti", "Ti", "Ti", "Ti", "Ti", "Ti", "Ti", "Ti", "Ti", "Ti", "Ti", "Ti", "Ti", "Ti", "Ti", "Ti", "Ti", "Ti", "Ti", "Ti", "Ti", "Ti", "Ti", "Ti", "Ti", "Ti", "Ti", "Ti", "Ti", "Ti", "Ti", "Ti", "Ti", "Ti", "Ti", "Ti", "Ti", "Ti", "Ti", "Ti", "Ti", "Ti", "Ti", "Ti", "Ti", "Ti", "Ti", "Ti", "Ti", "Ti", "Ti", "Ti"], "cell": [[11.7404, 0.0, 0.0], [-5.8702, 10.167485, 0.0], [0.0, 0.0, 13.9107]], "positions": [[0.000944, 0.003896, 0.004883], [0.000944, 1.690621, 2.325259], [0.000944, 0.003896, 4.582036], [0.000944, 1.68652, 6.960233], [0.000944, 0.003896, 9.33843], [0.000944, 1.690621, 11.595207], [-1.513353, 2.51806, 0.004883], [-1.46751, 4.237153, 2.321563], [-1.455436, 2.544005, 4.644543], [-1.463822, 4.2433, 6.960233], [-1.455436, 2.544005, 9.275923], [-1.46751, 4.237153, 11.598904], [-2.934047, 5.087701, 0.004883], [-2.937375, 6.783034, 2.321563], [-2.939228, 5.08471, 4.637448], [-2.930207, 6.783154, 6.960233], [-2.939228, 5.08471, 9.283018], [-2.937375, 6.783034, 11.598904], [-4.449075, 7.602879, 0.004883], [-4.408509, 9.328019, 2.325259], [-4.397647, 7.640064, 4.644543], [-4.412061, 9.330069, 6.960233], [-4.397647, 7.640064, 9.275923], [-4.408509, 9.328019, 11.595207], [2.935422, 0.058234, 0.004883], [2.964979, 1.715182, 2.362929], [2.928933, -0.004896, 4.644543], [2.936446, 1.698709, 6.960233], [2.928933, -0.004896, 9.275923], [2.964979, 1.715182, 11.557537], [1.515241, 2.51806, 0.004883], [1.469398, 4.237153, 2.321563], [1.457324, 2.544005, 4.644543], [1.46571, 4.2433, 6.960233], [1.457324, 2.544005, 9.275923], [1.469398, 4.237153, 11.598904], [0.000944, 5.052422, 0.004883], [0.000944, 6.782219, 2.294549], [0.000944, 5.098169, 4.634066], [0.000944, 6.782219, 6.960233], [0.000944, 5.098169, 9.2864], [0.000944, 6.782219, 11.625917], [-1.497104, 7.647118, 0.004883], [-1.468921, 9.326471, 2.321563], [-1.457486, 7.624245, 4.634066], [-1.465441, 9.320204, 6.960233], [-1.457486, 7.624245, 9.2864], [-1.468921, 9.326471, 11.598904], [5.871144, 0.00377, 0.004883], [5.871144, 1.705757, 2.323117], [5.871144, 0.009753, 4.637448], [5.871144, 1.693559, 6.960233], [5.871144, 0.009753, 9.283018], [5.871144, 1.705757, 11.597349], [4.408884, 2.548822, 0.004883], [4.409899, 4.236708, 2.323117], [4.408336, 2.548505, 4.652291], [4.399335, 4.242807, 6.960233], [4.408336, 2.548505, 9.268176], [4.409899, 4.236708, 11.597349], [2.935935, 5.087701, 0.004883], [2.939264, 6.783034, 2.321563], [2.941117, 5.08471, 4.637448], [2.932096, 6.783154, 6.960233], [2.941117, 5.08471, 9.283018], [2.939264, 6.783034, 11.598904], [1.498992, 7.647118, 0.004883], [1.470809, 9.326471, 2.321563], [1.459375, 7.624245, 4.634066], [1.467329, 9.320204, 6.960233], [1.459375, 7.624245, 9.2864], [1.470809, 9.326471, 11.598904], [8.806866, 0.058234, 0.004883], [8.77731, 1.715182, 2.362929], [8.813355, -0.004896, 4.644543], [8.805842, 1.698709, 6.960233], [8.813355, -0.004896, 9.275923], [8.77731, 1.715182, 11.557537], [7.333404, 2.548822, 0.004883], [7.332389, 4.236708, 2.323117], [7.333952, 2.548505, 4.652291], [7.342953, 4.242807, 6.960233], [7.333952, 2.548505, 9.268176], [7.332389, 4.236708, 11.597349], [5.871144, 5.08153, 0.004883], [5.871144, 6.748809, 2.362929], [5.871144, 5.082163, 4.652291], [5.871144, 6.781756, 6.960233], [5.871144, 5.082163, 9.268176], [5.871144, 6.748809, 11.557537], [4.450963, 7.602879, 0.004883], [4.410398, 9.328019, 2.325259], [4.399535, 7.640064, 4.644543], [4.413949, 9.330069, 6.960233], [4.399535, 7.640064, 9.275923], [4.410398, 9.328019, 11.595207]]}}, {"cell": "clean Σ13(31-40) tilt boundary", "k_mesh": [4, 3, 2], "energy_eV": -280478.9120762817, "stress_GPa": [[-3.136, -0.0759, -0.1435], [-0.0759, -0.3206, -0.0244], [-0.1435, -0.0244, -0.8672]], "total_site_moment_bohr_magnetons": 0.0, "start_made_by": "relaxation in the learned potential PET-MAD", "start_angstrom": {"symbols": ["Ti", "Ti", "Ti", "Ti", "Ti", "Ti", "Ti", "Ti", "Ti", "Ti", "Ti", "Ti", "Ti", "Ti", "Ti", "Ti", "Ti", "Ti", "Ti", "Ti", "Ti", "Ti", "Ti", "Ti", "Ti", "Ti", "Ti", "Ti", "Ti", "Ti", "Ti", "Ti", "Ti", "Ti", "Ti", "Ti", "Ti", "Ti", "Ti", "Ti", "Ti", "Ti", "Ti", "Ti", "Ti", "Ti", "Ti", "Ti", "Ti", "Ti", "Ti", "Ti", "Ti", "Ti", "Ti", "Ti", "Ti", "Ti", "Ti", "Ti", "Ti", "Ti", "Ti", "Ti", "Ti", "Ti", "Ti", "Ti", "Ti", "Ti", "Ti", "Ti", "Ti", "Ti", "Ti", "Ti", "Ti", "Ti", "Ti", "Ti", "Ti", "Ti", "Ti", "Ti", "Ti", "Ti", "Ti", "Ti", "Ti", "Ti", "Ti", "Ti", "Ti", "Ti", "Ti", "Ti", "Ti", "Ti", "Ti", "Ti", "Ti", "Ti", "Ti", "Ti", "Ti", "Ti", "Ti", "Ti", "Ti", "Ti", "Ti", "Ti"], "cell": [[9.2738, 0.0, 0.0], [0.0, 10.582654, 0.0], [2.086605, -4.938572, 19.524311]], "positions": [[8.28454, 0.054344, 15.128377], [10.50137, 6.194177, 14.885966], [7.538523, 2.852863, 15.818952], [10.363365, -1.494287, 15.483573], [8.005874, 5.680644, 16.382661], [10.213457, 1.228113, 16.4364], [7.984972, -2.030272, 17.153544], [10.044853, 4.093215, 16.814181], [7.900077, 0.761094, 18.014877], [10.309619, -3.689929, 17.655989], [7.80404, 3.67524, 18.53224], [10.24223, -0.876169, 18.376243], [7.956606, -4.107916, 19.294708], [10.191912, 2.090138, 19.084585], [1.199149, 3.616692, 0.462917], [3.434455, 9.814746, 0.252795], [1.148831, 6.582999, 1.17126], [3.587021, 2.03159, 1.015263], [1.081442, 9.396759, 1.891513], [3.490984, 4.945736, 1.532626], [1.346208, 1.613615, 2.733321], [3.40609, 7.737102, 2.393959], [1.177604, 4.478717, 3.111103], [3.385187, 0.026186, 3.164842], [1.027696, 7.201117, 4.06393], [3.852539, 2.853967, 3.72855], [0.889691, -0.487348, 4.661536], [3.106521, 5.652486, 4.419126], [9.22433, 2.667513, 14.161333], [3.19349, -2.632634, 14.402546], [8.777668, 5.357126, 13.477312], [1.925109, 0.89383, 13.749151], [9.54044, -2.452385, 12.815077], [2.073404, 3.833525, 13.125368], [9.078475, 0.382243, 12.218897], [2.203842, 6.518549, 12.106542], [9.113709, 3.333952, 11.418415], [2.378839, -1.214925, 11.834881], [9.151986, 6.068601, 10.530876], [2.144233, 1.670867, 11.042547], [9.231581, -1.655996, 10.125378], [2.240914, 4.457767, 10.149531], [9.150147, 1.249063, 9.397972], [2.15948, 7.362826, 9.422124], [9.246828, 4.035963, 8.504955], [2.239075, -0.361771, 9.016626], [9.012222, 6.921755, 7.712621], [2.277352, 2.372878, 8.129088], [9.187219, -0.811719, 7.44096], [2.312587, 5.324586, 7.328606], [9.317657, 1.873305, 6.422135], [1.850622, 8.159215, 6.732426], [9.465952, 4.813, 5.798351], [2.613393, 0.349703, 6.07019], [8.197571, 8.339464, 5.144956], [2.166732, 3.039317, 5.38617], [3.64764, 0.054344, 15.128377], [5.86447, 6.194177, 14.885966], [2.901623, 2.852863, 15.818952], [5.726465, -1.494287, 15.483573], [3.368974, 5.680644, 16.382661], [5.576557, 1.228113, 16.4364], [3.348072, -2.030272, 17.153544], [5.407953, 4.093215, 16.814181], [3.263177, 0.761094, 18.014877], [5.672719, -3.689929, 17.655989], [3.16714, 3.67524, 18.53224], [5.60533, -0.876169, 18.376243], [3.319706, -4.107916, 19.294708], [5.555012, 2.090138, 19.084585], [5.836049, 3.616692, 0.462917], [8.071355, 9.814746, 0.252795], [5.785731, 6.582999, 1.17126], [8.223921, 2.03159, 1.015263], [5.718342, 9.396759, 1.891513], [8.127884, 4.945736, 1.532626], [5.983108, 1.613615, 2.733321], [8.04299, 7.737102, 2.393959], [5.814504, 4.478717, 3.111103], [8.022087, 0.026186, 3.164842], [5.664596, 7.201117, 4.06393], [8.489439, 2.853967, 3.72855], [5.526591, -0.487348, 4.661536], [7.743421, 5.652486, 4.419126], [4.58743, 2.667513, 14.161333], [7.83039, -2.632634, 14.402546], [4.140768, 5.357126, 13.477312], [6.562009, 0.89383, 13.749151], [4.90354, -2.452385, 12.815077], [6.710304, 3.833525, 13.125368], [4.441575, 0.382243, 12.218897], [6.840742, 6.518549, 12.106542], [4.476809, 3.333952, 11.418415], [7.015739, -1.214925, 11.834881], [4.515086, 6.068601, 10.530876], [6.781133, 1.670867, 11.042547], [4.594681, -1.655996, 10.125378], [6.877814, 4.457767, 10.149531], [4.513247, 1.249063, 9.397972], [6.79638, 7.362826, 9.422124], [4.609928, 4.035963, 8.504955], [6.875975, -0.361771, 9.016626], [4.375322, 6.921755, 7.712621], [6.914252, 2.372878, 8.129088], [4.550319, -0.811719, 7.44096], [6.949487, 5.324586, 7.328606], [4.680757, 1.873305, 6.422135], [6.487522, 8.159215, 6.732426], [4.829052, 4.813, 5.798351], [7.250293, 0.349703, 6.07019], [3.560671, 8.339464, 5.144956], [6.803632, 3.039317, 5.38617]]}, "relaxed_by_dft_angstrom": {"symbols": ["Ti", "Ti", "Ti", "Ti", "Ti", "Ti", "Ti", "Ti", "Ti", "Ti", "Ti", "Ti", "Ti", "Ti", "Ti", "Ti", "Ti", "Ti", "Ti", "Ti", "Ti", "Ti", "Ti", "Ti", "Ti", "Ti", "Ti", "Ti", "Ti", "Ti", "Ti", "Ti", "Ti", "Ti", "Ti", "Ti", "Ti", "Ti", "Ti", "Ti", "Ti", "Ti", "Ti", "Ti", "Ti", "Ti", "Ti", "Ti", "Ti", "Ti", "Ti", "Ti", "Ti", "Ti", "Ti", "Ti", "Ti", "Ti", "Ti", "Ti", "Ti", "Ti", "Ti", "Ti", "Ti", "Ti", "Ti", "Ti", "Ti", "Ti", "Ti", "Ti", "Ti", "Ti", "Ti", "Ti", "Ti", "Ti", "Ti", "Ti", "Ti", "Ti", "Ti", "Ti", "Ti", "Ti", "Ti", "Ti", "Ti", "Ti", "Ti", "Ti", "Ti", "Ti", "Ti", "Ti", "Ti", "Ti", "Ti", "Ti", "Ti", "Ti", "Ti", "Ti", "Ti", "Ti", "Ti", "Ti", "Ti", "Ti", "Ti", "Ti"], "cell": [[9.2738, 0.0, 0.0], [0.0, 10.582654, 0.0], [2.086605, -4.938572, 19.524311]], "positions": [[8.266245, -0.003844, 15.125327], [10.488684, 6.119645, 14.911225], [7.601742, 2.863128, 15.837667], [10.343627, -1.551484, 15.533203], [7.991599, 5.681297, 16.443662], [10.244124, 1.194685, 16.413109], [7.950306, -2.040427, 17.19225], [10.093816, 4.073308, 16.882448], [7.910004, 0.767075, 17.980974], [10.285554, -3.683872, 17.661337], [7.833141, 3.657098, 18.557568], [10.222191, -0.878294, 18.394464], [7.947344, -4.088056, 19.29952], [10.214422, 2.043683, 19.083473], [1.176639, 3.663147, 0.464029], [3.443718, 9.794886, 0.247982], [1.16887, 6.585124, 1.153038], [3.55792, 2.049732, 0.989935], [1.105507, 9.390702, 1.886165], [3.481057, 4.939755, 1.566528], [1.297245, 1.633522, 2.665054], [3.440755, 7.747257, 2.355253], [1.146937, 4.512145, 3.134393], [3.399462, 0.025533, 3.103841], [1.047434, 7.258314, 4.0143], [3.789319, 2.843702, 3.709835], [0.902377, -0.412815, 4.636277], [3.124816, 5.710673, 4.422176], [9.23041, 2.62554, 14.116963], [3.206888, -2.692462, 14.452464], [8.82481, 5.311663, 13.444288], [1.936064, 0.812288, 13.72427], [9.512648, -2.419723, 12.813399], [2.11737, 3.764682, 13.100728], [9.10428, 0.410212, 12.159538], [2.169004, 6.491472, 12.125931], [9.143169, 3.333716, 11.389454], [2.366476, -1.235673, 11.780823], [9.128286, 6.096689, 10.534258], [2.159727, 1.670412, 11.020416], [9.245279, -1.649528, 10.119512], [2.241889, 4.450624, 10.15898], [9.149172, 1.256206, 9.388523], [2.145783, 7.356358, 9.427991], [9.231334, 4.036418, 8.527087], [2.262776, -0.389859, 9.013244], [9.024585, 6.942502, 7.76668], [2.247892, 2.373114, 8.158049], [9.222057, -0.784643, 7.421572], [2.286781, 5.296618, 7.387965], [9.273691, 1.942148, 6.446775], [1.878413, 8.126553, 6.734103], [9.454997, 4.894541, 5.823233], [2.566251, 0.395167, 6.103214], [8.184173, 8.399292, 5.095038], [2.160651, 3.08129, 5.43054], [3.629345, -0.003844, 15.125327], [5.851784, 6.119645, 14.911225], [2.964842, 2.863128, 15.837667], [5.706727, -1.551484, 15.533203], [3.354699, 5.681297, 16.443662], [5.607224, 1.194685, 16.413109], [3.313406, -2.040427, 17.19225], [5.456916, 4.073308, 16.882448], [3.273104, 0.767075, 17.980974], [5.648654, -3.683872, 17.661337], [3.196241, 3.657098, 18.557568], [5.585291, -0.878294, 18.394464], [3.310444, -4.088056, 19.29952], [5.577522, 2.043683, 19.083473], [5.813539, 3.663147, 0.464029], [8.080618, 9.794886, 0.247982], [5.80577, 6.585124, 1.153038], [8.19482, 2.049732, 0.989935], [5.742407, 9.390702, 1.886165], [8.117957, 4.939755, 1.566528], [5.934145, 1.633522, 2.665054], [8.077655, 7.747257, 2.355253], [5.783837, 4.512145, 3.134393], [8.036362, 0.025533, 3.103841], [5.684334, 7.258314, 4.0143], [8.426219, 2.843702, 3.709835], [5.539277, -0.412815, 4.636277], [7.761716, 5.710673, 4.422176], [4.59351, 2.62554, 14.116963], [7.843788, -2.692462, 14.452464], [4.18791, 5.311663, 13.444288], [6.572964, 0.812288, 13.72427], [4.875748, -2.419723, 12.813399], [6.75427, 3.764682, 13.100728], [4.46738, 0.410212, 12.159538], [6.805904, 6.491472, 12.125931], [4.506269, 3.333716, 11.389454], [7.003376, -1.235673, 11.780823], [4.491386, 6.096689, 10.534258], [6.796627, 1.670412, 11.020416], [4.608379, -1.649528, 10.119512], [6.878789, 4.450624, 10.15898], [4.512272, 1.256206, 9.388523], [6.782683, 7.356358, 9.427991], [4.594434, 4.036418, 8.527087], [6.899676, -0.389859, 9.013244], [4.387685, 6.942502, 7.76668], [6.884792, 2.373114, 8.158049], [4.585157, -0.784643, 7.421572], [6.923681, 5.296618, 7.387965], [4.636791, 1.942148, 6.446775], [6.515313, 8.126553, 6.734103], [4.818097, 4.894541, 5.823233], [7.203151, 0.395167, 6.103214], [3.547273, 8.399292, 5.095038], [6.797551, 3.08129, 5.43054]]}}, {"cell": "Σ13(31-40) tilt boundary with one Au", "site": "in place of one Ti, 0.0 Å from site 10, 12 neighbours at 2.71–3.21 Å and the next at 4.03", "energy_from_the_grain_eV": -0.236, "k_mesh": [4, 3, 2], "energy_eV": -291139.1479957455, "stress_GPa": [[-3.1362, -0.0685, -0.1688], [-0.0685, -0.393, -0.1459], [-0.1688, -0.1459, -0.5703]], "total_site_moment_bohr_magnetons": 0.0, "start_made_by": "relaxation in the learned potential PET-MAD", "start_angstrom": {"symbols": ["Ti", "Ti", "Ti", "Ti", "Ti", "Ti", "Ti", "Ti", "Ti", "Ti", "Ti", "Ti", "Ti", "Ti", "Ti", "Ti", "Ti", "Ti", "Ti", "Ti", "Ti", "Ti", "Au", "Ti", "Ti", "Ti", "Ti", "Ti", "Ti", "Ti", "Ti", "Ti", "Ti", "Ti", "Ti", "Ti", "Ti", "Ti", "Ti", "Ti", "Ti", "Ti", "Ti", "Ti", "Ti", "Ti", "Ti", "Ti", "Ti", "Ti", "Ti", "Ti", "Ti", "Ti", "Ti", "Ti", "Ti", "Ti", "Ti", "Ti", "Ti", "Ti", "Ti", "Ti", "Ti", "Ti", "Ti", "Ti", "Ti", "Ti", "Ti", "Ti", "Ti", "Ti", "Ti", "Ti", "Ti", "Ti", "Ti", "Ti", "Ti", "Ti", "Ti", "Ti", "Ti", "Ti", "Ti", "Ti", "Ti", "Ti", "Ti", "Ti", "Ti", "Ti", "Ti", "Ti", "Ti", "Ti", "Ti", "Ti", "Ti", "Ti", "Ti", "Ti", "Ti", "Ti", "Ti", "Ti", "Ti", "Ti", "Ti", "Ti"], "cell": [[9.2738, 0.0, 0.0], [0.0, 10.582654, 0.0], [2.086605, -4.938572, 19.524311]], "positions": [[8.279534, -0.008435, 15.12817], [10.49101, 6.105509, 14.91038], [7.599021, 2.851418, 15.836537], [10.344708, -1.55817, 15.553515], [7.991426, 5.672537, 16.447138], [10.261972, 1.176456, 16.434253], [7.950845, -2.047876, 17.218916], [10.091526, 4.057482, 16.89214], [7.911236, 0.760059, 17.975013], [10.296339, -3.685633, 17.65102], [7.829649, 3.623308, 18.574886], [10.22914, -0.890424, 18.439673], [7.94819, -4.111932, 19.25816], [10.21475, 2.008673, 19.107758], [1.192017, 3.608003, 0.491395], [3.434432, 9.777996, 0.230611], [1.156032, 6.630386, 1.193302], [3.592577, 2.000935, 0.963704], [1.106361, 9.384089, 1.902275], [3.47437, 4.929291, 1.622808], [1.279018, 1.675691, 2.607399], [3.476116, 7.789594, 2.36064], [1.131461, 4.541093, 3.149265], [3.381747, 0.064637, 3.099463], [1.073433, 7.275273, 3.959868], [3.779423, 2.843753, 3.697029], [0.901589, -0.37713, 4.625215], [3.167082, 5.795106, 4.440358], [9.232761, 2.619649, 14.125337], [3.212151, -2.703983, 14.472849], [8.824896, 5.309381, 13.446499], [1.934748, 0.800613, 13.737332], [9.515629, -2.417247, 12.822428], [2.117648, 3.755514, 13.105439], [9.106296, 0.412373, 12.164765], [2.177441, 6.492413, 12.129673], [9.144783, 3.336989, 11.39369], [2.369948, -1.238266, 11.784127], [9.131254, 6.106444, 10.539414], [2.16342, 1.668276, 11.030207], [9.246666, -1.642228, 10.124639], [2.246036, 4.455747, 10.169125], [9.154044, 1.261112, 9.396623], [2.1486, 7.369164, 9.421346], [9.232636, 4.04754, 8.541659], [2.266633, -0.387344, 9.01414], [9.029527, 6.945938, 7.761241], [2.255131, 2.380343, 8.165402], [9.226945, -0.779494, 7.422573], [2.275722, 5.309493, 7.392636], [9.290004, 1.945941, 6.459937], [1.870656, 8.135389, 6.707178], [9.432898, 4.863698, 5.860982], [2.563091, 0.437268, 6.102414], [8.22029, 8.408634, 5.097791], [2.170945, 3.13116, 5.471765], [3.6364, -0.006283, 15.131552], [5.849408, 6.112379, 14.908697], [2.966708, 2.850229, 15.839005], [5.713753, -1.546388, 15.550301], [3.352097, 5.663861, 16.453136], [5.587744, 1.193724, 16.439261], [3.316561, -2.029312, 17.21644], [5.464005, 4.067234, 16.889661], [3.273087, 0.740386, 18.041785], [5.639652, -3.684545, 17.646877], [3.19834, 3.613433, 18.558373], [5.584677, -0.882898, 18.431199], [3.312131, -4.091302, 19.318885], [5.570809, 2.009147, 19.113724], [5.813736, 3.687664, 0.48958], [8.088011, 9.769742, 0.220751], [5.801171, 6.565912, 1.163857], [8.159875, 1.995288, 0.976032], [5.736674, 9.445095, 1.862402], [8.116687, 4.922076, 1.616725], [5.933034, 1.655491, 2.695562], [8.048104, 7.786132, 2.348759], [5.782033, 4.538488, 3.154346], [8.029498, 0.022261, 3.089887], [5.701166, 7.288457, 4.045583], [8.409675, 2.791924, 3.701964], [5.537165, -0.393557, 4.619011], [7.790066, 5.745527, 4.430771], [4.595664, 2.622282, 14.121499], [7.845917, -2.698474, 14.466844], [4.187077, 5.310662, 13.445151], [6.572322, 0.806162, 13.739098], [4.875754, -2.414844, 12.820758], [6.754727, 3.757626, 13.103461], [4.470998, 0.415484, 12.163296], [6.805047, 6.49146, 12.128779], [4.507933, 3.343748, 11.384886], [7.005513, -1.235707, 11.787333], [4.493519, 6.107713, 10.519699], [6.799715, 1.672428, 11.026378], [4.613497, -1.637811, 10.120086], [6.879202, 4.455107, 10.165653], [4.518474, 1.267245, 9.390553], [6.784769, 7.364441, 9.424734], [4.593459, 4.05093, 8.520912], [6.905457, -0.376641, 9.012137], [4.377957, 6.973162, 7.738943], [6.890351, 2.386665, 8.155243], [4.594667, -0.757325, 7.422125], [6.923914, 5.323021, 7.388748], [4.6416, 1.954799, 6.428298], [6.528527, 8.153453, 6.738368], [4.805664, 4.900579, 5.825388], [7.211646, 0.41644, 6.086645], [3.543413, 8.460313, 5.078463], [6.823664, 3.125218, 5.447521]]}, "relaxed_by_dft_angstrom": {"symbols": ["Ti", "Ti", "Ti", "Ti", "Ti", "Ti", "Ti", "Ti", "Ti", "Ti", "Ti", "Ti", "Ti", "Ti", "Ti", "Ti", "Ti", "Ti", "Ti", "Ti", "Ti", "Ti", "Au", "Ti", "Ti", "Ti", "Ti", "Ti", "Ti", "Ti", "Ti", "Ti", "Ti", "Ti", "Ti", "Ti", "Ti", "Ti", "Ti", "Ti", "Ti", "Ti", "Ti", "Ti", "Ti", "Ti", "Ti", "Ti", "Ti", "Ti", "Ti", "Ti", "Ti", "Ti", "Ti", "Ti", "Ti", "Ti", "Ti", "Ti", "Ti", "Ti", "Ti", "Ti", "Ti", "Ti", "Ti", "Ti", "Ti", "Ti", "Ti", "Ti", "Ti", "Ti", "Ti", "Ti", "Ti", "Ti", "Ti", "Ti", "Ti", "Ti", "Ti", "Ti", "Ti", "Ti", "Ti", "Ti", "Ti", "Ti", "Ti", "Ti", "Ti", "Ti", "Ti", "Ti", "Ti", "Ti", "Ti", "Ti", "Ti", "Ti", "Ti", "Ti", "Ti", "Ti", "Ti", "Ti", "Ti", "Ti", "Ti", "Ti"], "cell": [[9.2738, 0.0, 0.0], [0.0, 10.582654, 0.0], [2.086605, -4.938572, 19.524311]], "positions": [[8.277897, -0.010512, 15.129358], [10.495357, 6.099675, 14.905651], [7.596342, 2.846366, 15.843339], [10.339234, -1.563888, 15.546779], [7.990424, 5.669663, 16.442717], [10.259296, 1.174367, 16.441598], [7.946144, -2.044805, 17.222188], [10.089436, 4.051263, 16.886241], [7.909352, 0.763694, 17.98241], [10.292387, -3.692141, 17.643052], [7.835541, 3.640028, 18.579674], [10.221559, -0.887981, 18.4138], [7.944375, -4.108956, 19.270925], [10.208867, 2.023072, 19.107549], [1.171216, 3.596753, 0.480869], [3.433188, 9.786334, 0.230706], [1.167688, 6.645196, 1.193895], [3.593781, 2.0156, 0.95399], [1.102469, 9.404841, 1.895861], [3.468931, 4.941418, 1.631268], [1.302866, 1.68761, 2.61111], [3.474866, 7.800651, 2.371347], [1.153642, 4.522012, 3.148536], [3.397205, 0.053808, 3.085016], [1.057395, 7.243852, 3.958456], [3.792394, 2.829982, 3.714232], [0.914198, -0.371857, 4.61583], [3.178289, 5.769708, 4.446709], [9.232051, 2.616514, 14.127516], [3.213375, -2.707286, 14.474985], [8.82629, 5.306901, 13.447433], [1.93615, 0.805512, 13.739542], [9.511803, -2.420681, 12.820373], [2.119424, 3.75784, 13.10865], [9.10999, 0.414195, 12.164252], [2.17395, 6.490568, 12.128168], [9.14848, 3.340227, 11.39472], [2.36921, -1.236074, 11.784618], [9.133227, 6.106621, 10.53365], [2.167814, 1.67165, 11.024716], [9.248197, -1.642766, 10.122723], [2.248279, 4.459512, 10.1603], [9.156486, 1.265756, 9.392312], [2.149, 7.368529, 9.418266], [9.238149, 4.048455, 8.535169], [2.265574, -0.382337, 9.008904], [9.028772, 6.946678, 7.758215], [2.26124, 2.383008, 8.156474], [9.232372, -0.773672, 7.420489], [2.268603, 5.302518, 7.379908], [9.2945, 1.953817, 6.460299], [1.861325, 8.138205, 6.696316], [9.425772, 4.869899, 5.828785], [2.575594, 0.431258, 6.08499], [8.219076, 8.421568, 5.094413], [2.164705, 3.133069, 5.426085], [3.629182, -0.016914, 15.140988], [5.852838, 6.106023, 14.90857], [2.968646, 2.849073, 15.850921], [5.711938, -1.554064, 15.544672], [3.349098, 5.662079, 16.454085], [5.590455, 1.180691, 16.444761], [3.315904, -2.030789, 17.206542], [5.463146, 4.059127, 16.890834], [3.269267, 0.748517, 18.052213], [5.641344, -3.691395, 17.644657], [3.193578, 3.638358, 18.554205], [5.585099, -0.876154, 18.41934], [3.304569, -4.095098, 19.302065], [5.576857, 2.032712, 19.103763], [5.804975, 3.697161, 0.497682], [8.086368, 9.782455, 0.22901], [5.803574, 6.559984, 1.180465], [8.148907, 2.005358, 0.975525], [5.739943, 9.439562, 1.867386], [8.118564, 4.922237, 1.622132], [5.938595, 1.658084, 2.696402], [8.03679, 7.797143, 2.350819], [5.786989, 4.526157, 3.139557], [8.036794, 0.031412, 3.093088], [5.687585, 7.278725, 4.057247], [8.401678, 2.812486, 3.711683], [5.54625, -0.404474, 4.623213], [7.763439, 5.757475, 4.443091], [4.593237, 2.614768, 14.127014], [7.846241, -2.701931, 14.469362], [4.190698, 5.307124, 13.444597], [6.571951, 0.804484, 13.742737], [4.873482, -2.420123, 12.819488], [6.755634, 3.756772, 13.109853], [4.474033, 0.414826, 12.168366], [6.807467, 6.489382, 12.132084], [4.507287, 3.341228, 11.392177], [7.006499, -1.235139, 11.788804], [4.494203, 6.109264, 10.530638], [6.802707, 1.675286, 11.026247], [4.613317, -1.635083, 10.120851], [6.883282, 4.456282, 10.168019], [4.520427, 1.265277, 9.391848], [6.782965, 7.364, 9.43004], [4.601786, 4.056369, 8.526047], [6.906313, -0.378125, 9.01374], [4.377593, 6.965896, 7.745429], [6.887887, 2.386532, 8.156605], [4.596247, -0.764218, 7.431259], [6.918895, 5.310724, 7.397423], [4.650657, 1.956123, 6.42865], [6.527807, 8.14694, 6.746071], [4.797926, 4.907774, 5.847121], [7.212338, 0.410144, 6.097007], [3.543718, 8.452036, 5.102572], [6.817796, 3.09672, 5.43289]]}}, {"cell": "Σ13(31-40) tilt boundary with one Au", "site": "in place of one Ti, 0.1 Å from site 14, 12 neighbours at 2.67–3.12 Å and the next at 4.15", "energy_from_the_grain_eV": -0.131, "k_mesh": [4, 3, 2], "energy_eV": -291139.0458817875, "stress_GPa": [[-3.0137, -0.1269, -0.151], [-0.1269, -0.1545, -0.0276], [-0.151, -0.0276, -0.9335]], "total_site_moment_bohr_magnetons": 0.0, "start_made_by": "relaxation in the learned potential PET-MAD", "start_angstrom": {"symbols": ["Ti", "Ti", "Ti", "Ti", "Ti", "Ti", "Ti", "Ti", "Ti", "Ti", "Ti", "Ti", "Ti", "Ti", "Ti", "Ti", "Ti", "Ti", "Ti", "Ti", "Ti", "Ti", "Ti", "Ti", "Ti", "Ti", "Ti", "Ti", "Ti", "Ti", "Ti", "Ti", "Ti", "Au", "Ti", "Ti", "Ti", "Ti", "Ti", "Ti", "Ti", "Ti", "Ti", "Ti", "Ti", "Ti", "Ti", "Ti", "Ti", "Ti", "Ti", "Ti", "Ti", "Ti", "Ti", "Ti", "Ti", "Ti", "Ti", "Ti", "Ti", "Ti", "Ti", "Ti", "Ti", "Ti", "Ti", "Ti", "Ti", "Ti", "Ti", "Ti", "Ti", "Ti", "Ti", "Ti", "Ti", "Ti", "Ti", "Ti", "Ti", "Ti", "Ti", "Ti", "Ti", "Ti", "Ti", "Ti", "Ti", "Ti", "Ti", "Ti", "Ti", "Ti", "Ti", "Ti", "Ti", "Ti", "Ti", "Ti", "Ti", "Ti", "Ti", "Ti", "Ti", "Ti", "Ti", "Ti", "Ti", "Ti", "Ti", "Ti"], "cell": [[9.2738, 0.0, 0.0], [0.0, 10.582654, 0.0], [2.086605, -4.938572, 19.524311]], "positions": [[8.272667, -0.015641, 15.125472], [10.538525, 6.068799, 14.938096], [7.633966, 2.887674, 15.834793], [10.342383, -1.584507, 15.557396], [8.019544, 5.704876, 16.467068], [10.25131, 1.1991, 16.393204], [7.952005, -2.029974, 17.207998], [10.096702, 4.0845, 16.990494], [7.916927, 0.78981, 17.970417], [10.297333, -3.647875, 17.694017], [7.821269, 3.6776, 18.564348], [10.228461, -0.852476, 18.404673], [7.963649, -4.073222, 19.320834], [10.217864, 2.062011, 19.095848], [1.181435, 3.6976, 0.468956], [3.448261, 9.811146, 0.24469], [1.17504, 6.599105, 1.154389], [3.56507, 2.068251, 1.001084], [1.115268, 9.404786, 1.901697], [3.485216, 4.952181, 1.588591], [1.304417, 1.65601, 2.680554], [3.445109, 7.763601, 2.358832], [1.149641, 4.529032, 3.144988], [3.405949, 0.045124, 3.106865], [1.052174, 7.274993, 4.021612], [3.796788, 2.856871, 3.727699], [0.904861, -0.393917, 4.64735], [3.130424, 5.72738, 4.432573], [9.244823, 2.543883, 14.054535], [3.192641, -2.711963, 14.438615], [8.867891, 5.274701, 13.460945], [1.907739, 0.766477, 13.719306], [9.536316, -2.48137, 12.828266], [2.125335, 3.66591, 12.95434], [9.094381, 0.359156, 12.163819], [2.168377, 6.418017, 12.133863], [9.079695, 3.353438, 11.344975], [2.356788, -1.27219, 11.770322], [9.095723, 6.123172, 10.492704], [2.163885, 1.639506, 11.061614], [9.245411, -1.652424, 10.113556], [2.236645, 4.477165, 10.149785], [9.150493, 1.261813, 9.409049], [2.144231, 7.346649, 9.437462], [9.232303, 4.046655, 8.522536], [2.259299, -0.382612, 9.025306], [9.018735, 6.961628, 7.758808], [2.240818, 2.377199, 8.197174], [9.218663, -0.771161, 7.425958], [2.281529, 5.300678, 7.395408], [9.275073, 1.951684, 6.466526], [1.881155, 8.141923, 6.738685], [9.456939, 4.909808, 5.822079], [2.568722, 0.410799, 6.114573], [8.183416, 8.420288, 5.095096], [2.160581, 3.096269, 5.44966], [3.622634, 0.017711, 15.115326], [5.882629, 6.100595, 14.920655], [2.880252, 2.946152, 15.738921], [5.701387, -1.565252, 15.542469], [3.382505, 5.754501, 16.521825], [5.607681, 1.208806, 16.404187], [3.321339, -2.012415, 17.209738], [5.42997, 4.048995, 16.842029], [3.279596, 0.817937, 17.963677], [5.670727, -3.679276, 17.683795], [3.21387, 3.658737, 18.562019], [5.589949, -0.855302, 18.400346], [3.32129, -4.059414, 19.323314], [5.590292, 2.041887, 19.092335], [5.817166, 3.689137, 0.467333], [8.09184, 9.803895, 0.261489], [5.811041, 6.59578, 1.162282], [8.20032, 2.076741, 1.014181], [5.747193, 9.404821, 1.893919], [8.12026, 4.95806, 1.583494], [5.940578, 1.6543, 2.684059], [8.08278, 7.761743, 2.36604], [5.79045, 4.523315, 3.145097], [8.042794, 0.044479, 3.110956], [5.685794, 7.273916, 4.018395], [8.435127, 2.856853, 3.730748], [5.539326, -0.396331, 4.644131], [7.766312, 5.727971, 4.432873], [4.563564, 2.580938, 14.069097], [7.849592, -2.71602, 14.45673], [4.162091, 5.295958, 13.483555], [6.571851, 0.78295, 13.741402], [4.886776, -2.463672, 12.818893], [6.759637, 3.744459, 13.11347], [4.483199, 0.34432, 12.170513], [6.818549, 6.438839, 12.144356], [4.54625, 3.368173, 11.35677], [7.000511, -1.28182, 11.781212], [4.49325, 6.102483, 10.53777], [6.787733, 1.65326, 11.047699], [4.598741, -1.647168, 10.11849], [6.870091, 4.451041, 10.130172], [4.504619, 1.261096, 9.409421], [6.775805, 7.374335, 9.425092], [4.584731, 4.047551, 8.527251], [6.896768, -0.385495, 9.032217], [4.382578, 6.951697, 7.767205], [6.877724, 2.372454, 8.184045], [4.591002, -0.772429, 7.42761], [6.920672, 5.309025, 7.39094], [4.634033, 1.95423, 6.464708], [6.512575, 8.142556, 6.731862], [4.821531, 4.910697, 5.823484], [7.202952, 0.411124, 6.111208], [3.546679, 8.419851, 5.096267], [6.800055, 3.097775, 5.450642]]}, "relaxed_by_dft_angstrom": {"symbols": ["Ti", "Ti", "Ti", "Ti", "Ti", "Ti", "Ti", "Ti", "Ti", "Ti", "Ti", "Ti", "Ti", "Ti", "Ti", "Ti", "Ti", "Ti", "Ti", "Ti", "Ti", "Ti", "Ti", "Ti", "Ti", "Ti", "Ti", "Ti", "Ti", "Ti", "Ti", "Ti", "Ti", "Au", "Ti", "Ti", "Ti", "Ti", "Ti", "Ti", "Ti", "Ti", "Ti", "Ti", "Ti", "Ti", "Ti", "Ti", "Ti", "Ti", "Ti", "Ti", "Ti", "Ti", "Ti", "Ti", "Ti", "Ti", "Ti", "Ti", "Ti", "Ti", "Ti", "Ti", "Ti", "Ti", "Ti", "Ti", "Ti", "Ti", "Ti", "Ti", "Ti", "Ti", "Ti", "Ti", "Ti", "Ti", "Ti", "Ti", "Ti", "Ti", "Ti", "Ti", "Ti", "Ti", "Ti", "Ti", "Ti", "Ti", "Ti", "Ti", "Ti", "Ti", "Ti", "Ti", "Ti", "Ti", "Ti", "Ti", "Ti", "Ti", "Ti", "Ti", "Ti", "Ti", "Ti", "Ti", "Ti", "Ti", "Ti", "Ti"], "cell": [[9.2738, 0.0, 0.0], [0.0, 10.582654, 0.0], [2.086605, -4.938572, 19.524311]], "positions": [[8.240731, -0.041014, 15.143174], [10.564674, 6.02898, 14.904844], [7.636928, 2.884709, 15.855413], [10.335443, -1.606671, 15.531394], [8.020202, 5.67714, 16.458129], [10.24163, 1.17418, 16.397237], [7.947452, -2.020734, 17.208699], [10.122751, 4.063996, 16.990259], [7.913639, 0.780318, 18.000375], [10.283667, -3.653469, 17.682371], [7.819864, 3.670486, 18.561796], [10.236584, -0.863354, 18.393446], [7.959103, -4.075901, 19.325445], [10.217833, 2.056123, 19.11096], [1.180054, 3.691633, 0.466065], [3.448548, 9.814162, 0.252267], [1.177392, 6.592368, 1.162807], [3.55886, 2.063432, 0.989584], [1.118665, 9.410924, 1.902734], [3.489131, 4.941847, 1.57973], [1.30318, 1.65686, 2.674272], [3.438865, 7.759227, 2.364201], [1.151054, 4.534387, 3.140391], [3.407521, 0.046243, 3.112299], [1.052622, 7.278798, 4.039866], [3.79138, 2.858897, 3.722324], [0.904753, -0.385775, 4.651056], [3.134171, 5.732767, 4.42652], [9.234993, 2.492962, 14.04168], [3.194012, -2.714771, 14.427435], [8.826195, 5.251574, 13.490347], [1.902303, 0.752656, 13.71138], [9.519543, -2.507181, 12.811986], [2.110796, 3.693434, 13.009622], [9.078931, 0.343792, 12.164372], [2.16571, 6.39362, 12.106382], [9.095751, 3.377584, 11.359498], [2.366748, -1.284989, 11.781361], [9.10805, 6.111381, 10.499647], [2.128877, 1.614696, 11.063328], [9.245612, -1.65122, 10.110876], [2.264557, 4.499154, 10.107062], [9.142631, 1.27292, 9.394023], [2.153544, 7.364999, 9.432326], [9.234311, 4.057434, 8.512604], [2.254039, -0.373428, 9.03394], [9.026562, 6.97194, 7.752647], [2.251961, 2.385732, 8.198994], [9.219165, -0.759942, 7.429035], [2.291225, 5.316084, 7.380771], [9.282564, 1.966754, 6.465494], [1.894515, 8.153576, 6.753427], [9.460873, 4.916958, 5.820257], [2.568287, 0.420284, 6.1224], [8.184735, 8.423492, 5.102069], [2.166583, 3.104306, 5.451069], [3.603461, 0.012429, 15.129206], [5.865411, 6.099273, 14.931568], [2.789057, 2.920666, 15.656551], [5.696987, -1.55917, 15.533823], [3.358346, 5.727222, 16.481398], [5.61209, 1.21337, 16.4292], [3.317226, -2.014669, 17.194706], [5.415666, 4.030628, 16.832974], [3.272664, 0.82182, 17.970101], [5.664258, -3.685698, 17.666523], [3.226601, 3.650206, 18.579038], [5.584872, -0.862404, 18.392277], [3.307625, -4.067957, 19.305569], [5.59538, 2.033857, 19.107928], [5.819503, 3.681426, 0.466977], [8.09461, 9.798045, 0.269122], [5.813831, 6.602909, 1.181109], [8.201658, 2.070139, 1.008808], [5.746338, 9.400179, 1.900821], [8.120169, 4.951242, 1.576921], [5.938231, 1.658309, 2.680181], [8.089302, 7.761577, 2.37603], [5.792118, 4.527132, 3.146468], [8.042285, 0.045334, 3.11089], [5.687507, 7.281931, 4.029619], [8.431862, 2.859447, 3.727331], [5.540857, -0.383972, 4.652646], [7.764085, 5.731454, 4.432269], [4.613975, 2.626847, 14.141922], [7.848018, -2.737873, 14.476286], [4.19283, 5.310221, 13.420225], [6.575137, 0.792309, 13.74356], [4.891699, -2.449446, 12.806938], [6.76176, 3.731702, 13.136794], [4.477158, 0.367346, 12.183129], [6.826192, 6.440383, 12.146984], [4.528821, 3.37182, 11.36915], [7.004777, -1.280886, 11.786103], [4.513067, 6.11388, 10.530107], [6.777549, 1.670823, 11.055859], [4.606659, -1.629091, 10.102175], [6.876574, 4.457438, 10.144667], [4.504079, 1.274317, 9.413167], [6.791606, 7.378695, 9.434513], [4.609092, 4.055779, 8.503542], [6.901885, -0.373913, 9.036912], [4.395126, 6.960764, 7.763222], [6.887329, 2.378851, 8.178523], [4.585789, -0.754515, 7.434175], [6.930209, 5.322995, 7.389821], [4.639366, 1.962146, 6.458275], [6.519703, 8.155387, 6.745984], [4.826175, 4.91915, 5.822669], [7.211831, 0.419277, 6.112168], [3.548228, 8.43014, 5.09708], [6.80212, 3.100855, 5.451521]]}}, {"cell": "Σ13(31-40) tilt boundary with one Au", "site": "in place of one Ti, 0.0 Å from site 17, 12 neighbours at 2.70–3.01 Å and the next at 4.13", "energy_from_the_grain_eV": -0.051, "k_mesh": [4, 3, 2], "energy_eV": -291138.966785698, "stress_GPa": [[-3.0381, -0.0069, -0.242], [-0.0069, -0.1756, -0.1317], [-0.242, -0.1317, -0.8298]], "total_site_moment_bohr_magnetons": 0.0, "start_made_by": "relaxation in the learned potential PET-MAD", "start_angstrom": {"symbols": ["Ti", "Ti", "Ti", "Ti", "Au", "Ti", "Ti", "Ti", "Ti", "Ti", "Ti", "Ti", "Ti", "Ti", "Ti", "Ti", "Ti", "Ti", "Ti", "Ti", "Ti", "Ti", "Ti", "Ti", "Ti", "Ti", "Ti", "Ti", "Ti", "Ti", "Ti", "Ti", "Ti", "Ti", "Ti", "Ti", "Ti", "Ti", "Ti", "Ti", "Ti", "Ti", "Ti", "Ti", "Ti", "Ti", "Ti", "Ti", "Ti", "Ti", "Ti", "Ti", "Ti", "Ti", "Ti", "Ti", "Ti", "Ti", "Ti", "Ti", "Ti", "Ti", "Ti", "Ti", "Ti", "Ti", "Ti", "Ti", "Ti", "Ti", "Ti", "Ti", "Ti", "Ti", "Ti", "Ti", "Ti", "Ti", "Ti", "Ti", "Ti", "Ti", "Ti", "Ti", "Ti", "Ti", "Ti", "Ti", "Ti", "Ti", "Ti", "Ti", "Ti", "Ti", "Ti", "Ti", "Ti", "Ti", "Ti", "Ti", "Ti", "Ti", "Ti", "Ti", "Ti", "Ti", "Ti", "Ti", "Ti", "Ti", "Ti", "Ti"], "cell": [[9.2738, 0.0, 0.0], [0.0, 10.582654, 0.0], [2.086605, -4.938572, 19.524311]], "positions": [[8.257574, 0.016817, 15.144507], [10.458734, 6.150744, 14.942431], [7.680511, 2.955111, 15.772306], [10.370432, -1.480273, 15.514112], [7.976168, 5.783281, 16.540488], [10.23681, 1.271686, 16.406405], [7.948001, -1.996324, 17.17374], [10.152817, 4.147456, 16.959844], [7.913323, 0.818612, 17.973821], [10.313959, -3.634552, 17.682668], [7.857956, 3.704701, 18.602261], [10.217512, -0.836902, 18.370275], [7.944784, -4.120689, 19.311567], [10.225702, 2.08488, 19.08048], [1.177106, 3.670001, 0.442731], [3.440656, 9.815485, 0.292769], [1.174804, 6.58914, 1.154577], [3.559216, 2.06288, 0.984243], [1.119352, 9.370801, 1.923037], [3.486785, 4.94876, 1.555936], [1.289926, 1.624137, 2.655619], [3.45109, 7.742188, 2.368561], [1.150833, 4.50445, 3.123364], [3.402911, 0.03217, 3.125172], [1.05239, 7.245523, 4.023911], [3.794027, 2.846992, 3.708355], [0.903664, -0.416632, 4.651276], [3.132132, 5.701369, 4.418339], [9.202425, 2.534252, 14.028918], [3.203754, -2.689464, 14.4577], [8.734295, 5.265334, 13.566076], [1.960214, 0.824044, 13.706656], [9.499829, -2.464573, 12.845524], [2.09572, 3.791551, 13.121465], [9.105406, 0.358124, 12.164996], [2.167569, 6.47091, 12.138713], [9.150983, 3.336236, 11.366415], [2.357799, -1.2506, 11.789544], [9.120563, 6.067968, 10.568368], [2.14956, 1.657704, 11.029476], [9.244595, -1.680647, 10.132184], [2.245514, 4.448605, 10.14865], [9.150846, 1.234863, 9.382864], [2.140525, 7.330709, 9.437379], [9.22983, 4.029798, 8.530695], [2.262291, -0.408081, 9.024022], [9.024958, 6.922557, 7.780427], [2.243448, 2.362693, 8.161779], [9.225886, -0.804065, 7.430047], [2.289153, 5.280961, 7.375186], [9.271758, 1.930602, 6.446384], [1.879044, 8.113619, 6.74456], [9.454291, 4.879317, 5.823023], [2.562584, 0.383368, 6.121519], [8.186877, 8.388747, 5.102415], [2.159582, 3.06512, 5.421711], [3.637717, 0.025076, 15.134369], [5.869896, 6.182371, 14.93409], [2.99853, 2.89918, 15.842384], [5.703148, -1.502243, 15.530067], [3.348613, 5.698245, 16.461657], [5.63302, 1.273783, 16.406394], [3.314218, -2.021154, 17.194665], [5.50203, 4.119542, 16.893622], [3.282408, 0.789027, 17.970508], [5.601258, -3.659859, 17.707338], [3.229583, 3.666288, 18.559088], [5.594873, -0.838921, 18.374674], [3.303498, -4.07516, 19.322656], [5.588914, 2.079386, 19.090786], [5.814391, 3.661964, 0.429004], [8.114909, 9.802135, 0.286517], [5.81292, 6.589725, 1.14997], [8.180817, 2.069541, 0.982179], [5.752386, 9.394694, 1.884576], [8.119113, 4.946967, 1.554481], [5.927396, 1.627938, 2.655259], [8.077912, 7.742536, 2.370895], [5.788223, 4.50469, 3.121675], [8.040291, 0.032755, 3.120076], [5.689258, 7.24948, 4.025983], [8.433641, 2.845784, 3.709686], [5.543488, -0.422782, 4.641552], [7.767441, 5.70189, 4.41901], [4.598936, 2.635716, 14.117525], [7.833489, -2.664162, 14.491232], [4.179955, 5.314419, 13.470161], [6.579465, 0.807471, 13.717873], [4.871134, -2.423763, 12.825301], [6.744512, 3.728852, 13.006641], [4.471541, 0.403512, 12.154594], [6.811654, 6.485206, 12.169961], [4.483883, 3.322518, 11.388731], [6.994803, -1.251424, 11.782061], [4.495119, 6.086824, 10.551516], [6.80225, 1.659388, 11.015235], [4.604078, -1.664847, 10.122077], [6.871985, 4.433547, 10.149278], [4.509684, 1.24655, 9.388644], [6.783376, 7.339891, 9.439243], [4.591397, 4.025337, 8.524926], [6.901321, -0.408113, 9.019696], [4.388425, 6.926081, 7.77646], [6.884527, 2.361079, 8.151896], [4.589854, -0.796774, 7.426128], [6.923309, 5.283645, 7.381707], [4.633931, 1.93182, 6.445113], [6.516497, 8.115124, 6.743408], [4.822057, 4.883079, 5.818981], [7.200794, 0.382136, 6.115453], [3.544853, 8.389734, 5.100315], [6.797316, 3.0673, 5.420402]]}, "relaxed_by_dft_angstrom": {"symbols": ["Ti", "Ti", "Ti", "Ti", "Au", "Ti", "Ti", "Ti", "Ti", "Ti", "Ti", "Ti", "Ti", "Ti", "Ti", "Ti", "Ti", "Ti", "Ti", "Ti", "Ti", "Ti", "Ti", "Ti", "Ti", "Ti", "Ti", "Ti", "Ti", "Ti", "Ti", "Ti", "Ti", "Ti", "Ti", "Ti", "Ti", "Ti", "Ti", "Ti", "Ti", "Ti", "Ti", "Ti", "Ti", "Ti", "Ti", "Ti", "Ti", "Ti", "Ti", "Ti", "Ti", "Ti", "Ti", "Ti", "Ti", "Ti", "Ti", "Ti", "Ti", "Ti", "Ti", "Ti", "Ti", "Ti", "Ti", "Ti", "Ti", "Ti", "Ti", "Ti", "Ti", "Ti", "Ti", "Ti", "Ti", "Ti", "Ti", "Ti", "Ti", "Ti", "Ti", "Ti", "Ti", "Ti", "Ti", "Ti", "Ti", "Ti", "Ti", "Ti", "Ti", "Ti", "Ti", "Ti", "Ti", "Ti", "Ti", "Ti", "Ti", "Ti", "Ti", "Ti", "Ti", "Ti", "Ti", "Ti", "Ti", "Ti", "Ti", "Ti"], "cell": [[9.2738, 0.0, 0.0], [0.0, 10.582654, 0.0], [2.086605, -4.938572, 19.524311]], "positions": [[8.240694, 0.015024, 15.156316], [10.523214, 6.118286, 14.911917], [7.678969, 2.898204, 15.76462], [10.36657, -1.50152, 15.497724], [8.006097, 5.720692, 16.454802], [10.253787, 1.241981, 16.413017], [7.937851, -1.987313, 17.166785], [10.157889, 4.140407, 16.949228], [7.915245, 0.820843, 17.971492], [10.315431, -3.660846, 17.665071], [7.853431, 3.719545, 18.606265], [10.231461, -0.849784, 18.364162], [7.975393, -4.123043, 19.338191], [10.233292, 2.072371, 19.080234], [1.189316, 3.671864, 0.45114], [3.434179, 9.81347, 0.301206], [1.181218, 6.601599, 1.158767], [3.575408, 2.069465, 0.985679], [1.12248, 9.381076, 1.934534], [3.497039, 4.95167, 1.553219], [1.298714, 1.624137, 2.642094], [3.454294, 7.745501, 2.379097], [1.154503, 4.512372, 3.125691], [3.407071, 0.040769, 3.133805], [1.054687, 7.247805, 4.038816], [3.790774, 2.851116, 3.700143], [0.908955, -0.408584, 4.651722], [3.129569, 5.702, 4.421623], [9.209819, 2.547971, 14.070763], [3.195322, -2.670335, 14.439266], [8.690311, 5.280228, 13.627817], [1.954889, 0.824406, 13.708944], [9.483832, -2.473602, 12.831445], [2.085973, 3.776957, 13.098305], [9.094349, 0.365236, 12.166719], [2.172611, 6.4598, 12.138346], [9.142817, 3.33234, 11.37821], [2.343602, -1.252245, 11.7764], [9.110997, 6.05582, 10.58666], [2.136752, 1.649395, 11.021141], [9.223164, -1.67564, 10.133535], [2.2415, 4.44234, 10.136143], [9.140358, 1.236097, 9.384558], [2.133075, 7.332963, 9.450788], [9.223697, 4.029426, 8.530923], [2.249843, -0.410246, 9.017362], [9.028262, 6.919468, 7.795227], [2.239797, 2.362377, 8.156005], [9.214633, -0.799971, 7.426603], [2.287617, 5.287671, 7.374704], [9.271578, 1.935315, 6.444663], [1.887147, 8.116024, 6.760213], [9.449868, 4.882852, 5.827479], [2.560006, 0.384742, 6.121514], [8.188338, 8.387919, 5.104896], [2.157164, 3.066704, 5.42166], [3.620828, 0.035971, 15.153236], [5.842106, 6.23418, 14.929415], [2.969778, 2.914153, 15.837596], [5.695498, -1.486349, 15.517456], [3.374165, 5.709155, 16.472742], [5.621312, 1.284756, 16.41608], [3.318118, -2.041753, 17.18591], [5.492681, 4.112226, 16.856324], [3.291095, 0.785975, 17.987368], [5.666451, -3.672135, 17.679786], [3.236587, 3.65816, 18.555852], [5.59623, -0.839531, 18.37678], [3.32639, -4.066851, 19.294995], [5.59738, 2.066919, 19.101862], [5.828072, 3.662648, 0.428855], [8.140212, 9.793523, 0.307009], [5.823488, 6.594647, 1.155556], [8.206076, 2.071399, 0.990621], [5.75572, 9.393612, 1.904716], [8.131315, 4.946051, 1.546239], [5.939264, 1.640917, 2.663624], [8.086604, 7.742909, 2.379924], [5.795469, 4.509264, 3.117752], [8.043741, 0.040763, 3.13166], [5.691233, 7.252697, 4.031375], [8.439395, 2.848242, 3.704515], [5.545503, -0.416012, 4.642203], [7.767201, 5.702303, 4.416529], [4.590364, 2.627412, 14.115817], [7.818409, -2.657124, 14.495561], [4.170791, 5.304908, 13.465132], [6.575348, 0.829318, 13.711131], [4.852577, -2.41965, 12.815519], [6.744026, 3.754617, 13.018912], [4.452013, 0.401838, 12.152123], [6.809536, 6.490166, 12.173249], [4.477281, 3.317034, 11.390681], [6.980816, -1.24341, 11.788637], [4.487361, 6.079421, 10.550247], [6.791569, 1.659976, 11.010395], [4.591254, -1.664814, 10.118397], [6.860569, 4.429726, 10.144731], [4.499135, 1.246904, 9.385675], [6.783868, 7.337519, 9.450947], [4.589899, 4.024655, 8.513828], [6.890038, -0.408702, 9.020866], [4.391468, 6.928482, 7.788045], [6.880217, 2.357239, 8.148655], [4.582357, -0.789703, 7.420719], [6.920644, 5.289625, 7.378815], [4.633244, 1.938634, 6.433588], [6.524072, 8.117703, 6.756091], [4.819818, 4.891687, 5.816836], [7.200034, 0.383575, 6.114671], [3.547902, 8.388071, 5.104211], [6.797136, 3.068425, 5.4201]]}}, {"cell": "Σ13(31-40) tilt boundary with one Au", "site": "interstitial, 12 neighbours at 2.61–3.32 Å and the next at 3.80", "energy_from_the_grain_eV": 0.342, "k_mesh": [4, 3, 2], "energy_eV": -293642.8383663867, "stress_GPa": [[-3.8111, 0.0639, -0.3405], [0.0639, -1.5689, -0.3236], [-0.3405, -0.3236, -2.3998]], "total_site_moment_bohr_magnetons": 0.0, "start_made_by": "relaxation in the learned potential PET-MAD", "start_angstrom": {"symbols": ["Ti", "Ti", "Ti", "Ti", "Ti", "Ti", "Ti", "Ti", "Ti", "Ti", "Ti", "Ti", "Ti", "Ti", "Ti", "Ti", "Ti", "Ti", "Ti", "Ti", "Ti", "Ti", "Ti", "Ti", "Ti", "Ti", "Ti", "Ti", "Ti", "Ti", "Ti", "Ti", "Ti", "Ti", "Ti", "Ti", "Ti", "Ti", "Ti", "Ti", "Ti", "Ti", "Ti", "Ti", "Ti", "Ti", "Ti", "Ti", "Ti", "Ti", "Ti", "Ti", "Ti", "Ti", "Ti", "Ti", "Ti", "Ti", "Ti", "Ti", "Ti", "Ti", "Ti", "Ti", "Ti", "Ti", "Ti", "Ti", "Ti", "Ti", "Ti", "Ti", "Ti", "Ti", "Ti", "Ti", "Ti", "Ti", "Ti", "Ti", "Ti", "Ti", "Ti", "Ti", "Ti", "Ti", "Ti", "Ti", "Ti", "Ti", "Ti", "Ti", "Ti", "Ti", "Ti", "Ti", "Ti", "Ti", "Ti", "Ti", "Ti", "Ti", "Ti", "Ti", "Ti", "Ti", "Ti", "Ti", "Ti", "Ti", "Ti", "Ti", "Au"], "cell": [[9.2738, 0.0, 0.0], [0.0, 10.582654, 0.0], [2.086605, -4.938572, 19.524311]], "positions": [[8.165509, 0.008483, 15.108303], [10.261, 6.506033, 15.041135], [7.915739, 3.009654, 15.880434], [10.293887, -1.375311, 15.492229], [8.004804, 5.725017, 16.534462], [10.288634, 1.334623, 16.306246], [7.956442, -2.043392, 17.145707], [10.229963, 4.172162, 17.309108], [7.98343, 0.851149, 17.893204], [10.278583, -3.581092, 17.795549], [7.882811, 3.692833, 18.647948], [10.224291, -0.788299, 18.366326], [7.961661, -4.044985, 19.321727], [10.310742, 2.078702, 19.066878], [1.179508, 3.659682, 0.447794], [3.519163, 9.865627, 0.337882], [1.204305, 6.560599, 1.1923], [3.567315, 2.111158, 1.000426], [1.137524, 9.402089, 1.990013], [3.496203, 4.96654, 1.525924], [1.28412, 1.623707, 2.682807], [3.460879, 7.756431, 2.312971], [1.162337, 4.478996, 3.101936], [3.407822, 0.057243, 3.152246], [1.042532, 7.234684, 4.014395], [3.788216, 2.863248, 3.692489], [0.898924, -0.426189, 4.652928], [3.121411, 5.709429, 4.363388], [10.741484, 3.862893, 14.778926], [3.130702, -2.665822, 14.456166], [8.754137, 5.318233, 13.41882], [1.843127, 0.778053, 13.619182], [9.422269, -2.443889, 12.790144], [2.06976, 3.55563, 12.488788], [9.06231, 0.242049, 11.968938], [1.989319, 6.371163, 12.216884], [9.044234, 3.294683, 11.06177], [2.293474, -1.343784, 11.751524], [9.069299, 6.025431, 10.495973], [2.126146, 1.518253, 10.855196], [9.17457, -1.755866, 10.051415], [2.194812, 4.373237, 9.98345], [9.090591, 1.176818, 9.26841], [2.104865, 7.2783, 9.420493], [9.172918, 4.031468, 8.399583], [2.219721, -0.489718, 8.960107], [8.989239, 6.903969, 7.737795], [2.205113, 2.323413, 8.090878], [9.199936, -0.833435, 7.360971], [2.268307, 5.266877, 7.285569], [9.243901, 1.917208, 6.372228], [1.864766, 8.085482, 6.719844], [9.443549, 4.895208, 5.754917], [2.54001, 0.365207, 6.117118], [8.153216, 8.377148, 5.06852], [2.151894, 3.050704, 5.394639], [3.591986, 0.016489, 15.162864], [5.802079, 6.12603, 14.935276], [3.272131, 2.757737, 16.484939], [5.644392, -1.550068, 15.54146], [3.299181, 5.666489, 16.519092], [5.714021, 1.256019, 16.316559], [3.280607, -2.074939, 17.195999], [5.623802, 4.161249, 16.940259], [3.33659, 0.658955, 17.998207], [5.643551, -3.658022, 17.688631], [3.339762, 3.797418, 18.811039], [5.628792, -0.852966, 18.353522], [3.319644, -4.055609, 19.370599], [5.607098, 2.059977, 19.02924], [5.833676, 3.711272, 0.418986], [8.100799, 9.849963, 0.402264], [5.836135, 6.581141, 1.124562], [8.184133, 2.113444, 1.04013], [5.76208, 9.396821, 1.965047], [8.138054, 4.974151, 1.55424], [5.911817, 1.623576, 2.671813], [8.096219, 7.767042, 2.34781], [5.793463, 4.49307, 3.090647], [8.030972, 0.057943, 3.175424], [5.676386, 7.237087, 3.993405], [8.414632, 2.86204, 3.70107], [5.528046, -0.423492, 4.659443], [7.755659, 5.709811, 4.372625], [4.276067, 2.532702, 14.051657], [7.725348, -2.668281, 14.409613], [3.972828, 5.212497, 13.569198], [6.394794, 0.71218, 13.681517], [4.780629, -2.482575, 12.816805], [6.531456, 3.787486, 13.180093], [4.365731, 0.348984, 12.128398], [6.720578, 6.407623, 12.109582], [4.507966, 3.234908, 11.293128], [6.900902, -1.309633, 11.73338], [4.367833, 6.014052, 10.660194], [6.746522, 1.582999, 11.001364], [4.54554, -1.700559, 10.10267], [6.795589, 4.441383, 10.109931], [4.499536, 1.195837, 9.305343], [6.687628, 7.247986, 9.415327], [4.563059, 4.03282, 8.463923], [6.862302, -0.468294, 8.99263], [4.354244, 6.883502, 7.783179], [6.841458, 2.34, 8.166657], [4.563666, -0.839703, 7.393433], [6.900852, 5.275661, 7.289084], [4.615746, 1.928491, 6.407172], [6.485891, 8.086981, 6.731757], [4.799819, 4.894051, 5.775157], [7.159287, 0.378488, 6.142888], [3.529443, 8.377066, 5.062334], [6.78577, 3.064533, 5.418207], [8.820976, 2.400729, 13.552829]]}, "relaxed_by_dft_angstrom": {"symbols": ["Ti", "Ti", "Ti", "Ti", "Ti", "Ti", "Ti", "Ti", "Ti", "Ti", "Ti", "Ti", "Ti", "Ti", "Ti", "Ti", "Ti", "Ti", "Ti", "Ti", "Ti", "Ti", "Ti", "Ti", "Ti", "Ti", "Ti", "Ti", "Ti", "Ti", "Ti", "Ti", "Ti", "Ti", "Ti", "Ti", "Ti", "Ti", "Ti", "Ti", "Ti", "Ti", "Ti", "Ti", "Ti", "Ti", "Ti", "Ti", "Ti", "Ti", "Ti", "Ti", "Ti", "Ti", "Ti", "Ti", "Ti", "Ti", "Ti", "Ti", "Ti", "Ti", "Ti", "Ti", "Ti", "Ti", "Ti", "Ti", "Ti", "Ti", "Ti", "Ti", "Ti", "Ti", "Ti", "Ti", "Ti", "Ti", "Ti", "Ti", "Ti", "Ti", "Ti", "Ti", "Ti", "Ti", "Ti", "Ti", "Ti", "Ti", "Ti", "Ti", "Ti", "Ti", "Ti", "Ti", "Ti", "Ti", "Ti", "Ti", "Ti", "Ti", "Ti", "Ti", "Ti", "Ti", "Ti", "Ti", "Ti", "Ti", "Ti", "Ti", "Au"], "cell": [[9.2738, 0.0, 0.0], [0.0, 10.582654, 0.0], [2.086605, -4.938572, 19.524311]], "positions": [[8.165729, 0.063935, 15.106054], [10.284431, 6.618948, 14.957999], [7.795675, 2.989277, 15.86239], [10.299261, -1.311163, 15.497679], [8.050581, 5.667644, 16.415437], [10.263087, 1.365997, 16.358737], [7.979398, -2.032867, 17.142986], [10.202258, 4.114165, 17.298382], [7.970116, 0.837362, 17.940157], [10.274781, -3.610708, 17.764275], [7.848012, 3.685393, 18.648322], [10.225546, -0.793927, 18.388892], [7.961459, -4.079465, 19.309602], [10.276042, 2.071944, 19.150348], [1.181181, 3.664598, 0.454677], [3.48815, 9.850263, 0.340522], [1.212186, 6.564413, 1.211373], [3.579534, 2.093777, 0.986662], [1.12352, 9.406965, 1.976429], [3.504448, 4.939504, 1.53199], [1.301857, 1.625404, 2.664772], [3.455906, 7.76258, 2.346534], [1.167288, 4.489613, 3.113025], [3.411212, 0.054704, 3.151147], [1.055346, 7.236558, 4.063047], [3.799135, 2.846507, 3.689516], [0.914754, -0.434847, 4.641314], [3.14517, 5.692117, 4.356483], [10.389649, 3.933852, 14.872961], [3.13322, -2.577642, 14.435187], [8.701041, 5.407856, 13.398631], [1.848203, 0.845481, 13.656372], [9.432323, -2.418275, 12.773695], [2.168951, 3.608057, 12.599386], [9.066723, 0.238251, 11.962054], [2.015551, 6.362894, 12.231791], [9.097953, 3.31024, 11.135411], [2.291793, -1.333317, 11.752283], [9.104209, 6.015651, 10.472519], [2.126777, 1.556611, 10.883657], [9.169994, -1.757816, 10.024616], [2.232565, 4.348249, 9.999589], [9.098559, 1.198088, 9.263485], [2.135179, 7.283454, 9.442046], [9.207561, 4.007865, 8.392111], [2.209782, -0.475742, 8.977315], [9.008882, 6.897411, 7.74904], [2.224683, 2.303673, 8.065455], [9.195035, -0.826284, 7.356048], [2.278418, 5.279163, 7.288755], [9.254003, 1.909948, 6.353511], [1.900916, 8.087743, 6.760428], [9.452326, 4.885098, 5.767099], [2.546491, 0.349201, 6.099444], [8.161344, 8.354331, 5.097291], [2.162996, 3.037063, 5.39049], [3.591977, 0.066256, 15.168114], [5.768154, 6.115965, 14.936828], [3.191696, 2.814974, 16.162179], [5.646914, -1.552938, 15.55797], [3.282751, 5.676977, 16.507393], [5.67492, 1.261739, 16.345505], [3.276584, -2.064663, 17.191043], [5.550999, 4.166217, 16.953885], [3.302393, 0.741499, 17.996877], [5.669694, -3.662944, 17.654233], [3.316931, 3.708761, 18.741978], [5.615695, -0.861999, 18.355785], [3.332041, -4.079251, 19.32702], [5.60721, 2.050891, 19.057435], [5.841656, 3.677018, 0.426998], [8.097332, 9.837141, 0.409206], [5.828267, 6.583121, 1.166719], [8.208969, 2.084492, 1.031182], [5.751341, 9.388483, 1.965645], [8.128574, 4.955641, 1.57277], [5.926561, 1.61828, 2.64826], [8.097178, 7.755722, 2.400367], [5.795742, 4.485246, 3.112269], [8.032998, 0.057377, 3.194635], [5.685574, 7.225219, 4.026118], [8.422639, 2.853346, 3.69102], [5.536467, -0.43097, 4.652065], [7.764019, 5.686833, 4.395061], [4.449358, 2.50523, 13.990917], [7.683662, -2.630211, 14.40267], [3.89728, 5.245862, 13.650585], [6.422524, 0.684689, 13.689321], [4.783241, -2.487662, 12.793323], [6.542308, 3.849482, 13.171509], [4.353053, 0.333616, 12.139813], [6.730968, 6.420564, 12.07946], [4.551587, 3.240249, 11.278149], [6.896224, -1.322506, 11.689668], [4.384588, 5.984178, 10.650128], [6.759881, 1.575758, 11.023772], [4.532641, -1.710021, 10.089395], [6.834238, 4.437134, 10.076725], [4.493202, 1.187577, 9.321903], [6.705257, 7.267095, 9.426268], [4.578415, 4.00552, 8.445223], [6.854001, -0.458279, 8.98005], [4.372479, 6.862258, 7.808719], [6.8498, 2.335331, 8.148138], [4.544756, -0.84394, 7.394885], [6.914708, 5.27227, 7.301986], [4.628974, 1.901301, 6.394939], [6.506371, 8.082934, 6.759729], [4.800678, 4.872904, 5.789658], [7.162379, 0.360101, 6.133448], [3.546918, 8.354396, 5.080238], [6.785249, 3.039572, 5.410796], [8.79738, 2.328643, 13.538208]]}}, {"cell": "clean (10-11) twin boundary", "k_mesh": [4, 6, 1], "energy_eV": -210366.14538684112, "stress_GPa": [[1.9174, 0.0083, -0.1148], [0.0083, -0.379, 0.297], [-0.1148, 0.297, -0.4918]], "total_site_moment_bohr_magnetons": 0.0, "start_made_by": "relaxation in the learned potential PET-MAD", "start_angstrom": {"symbols": ["Ti", "Ti", "Ti", "Ti", "Ti", "Ti", "Ti", "Ti", "Ti", "Ti", "Ti", "Ti", "Ti", "Ti", "Ti", "Ti", "Ti", "Ti", "Ti", "Ti", "Ti", "Ti", "Ti", "Ti", "Ti", "Ti", "Ti", "Ti", "Ti", "Ti", "Ti", "Ti", "Ti", "Ti", "Ti", "Ti", "Ti", "Ti", "Ti", "Ti", "Ti", "Ti", "Ti", "Ti", "Ti", "Ti", "Ti", "Ti", "Ti", "Ti", "Ti", "Ti", "Ti", "Ti", "Ti", "Ti", "Ti", "Ti", "Ti", "Ti", "Ti", "Ti", "Ti", "Ti", "Ti", "Ti", "Ti", "Ti", "Ti", "Ti", "Ti", "Ti", "Ti", "Ti", "Ti", "Ti", "Ti", "Ti", "Ti", "Ti", "Ti", "Ti", "Ti", "Ti"], "cell": [[8.8053, -0.0, 0.0], [-1.46755, 5.287906, 0.0], [-0.073378, 0.969449, 31.313173]], "positions": [[3.486124, 5.436102, 23.640529], [3.490704, 1.723911, 25.576501], [2.013436, 4.234139, 25.853377], [0.542851, 2.951038, 27.968863], [3.483304, 5.728514, 27.950425], [2.016021, 4.259084, 30.094539], [0.551189, 1.717879, 30.318815], [3.560421, 4.540173, 1.024664], [2.095589, 1.998968, 1.24894], [0.628306, 0.529538, 3.393053], [3.568759, 3.307015, 3.374616], [2.098174, 2.023913, 5.490102], [3.556006, 4.534141, 5.766978], [0.625486, 0.82195, 7.702949], [2.029194, 2.969499, 23.308551], [0.556047, 1.35005, 21.420337], [3.504996, 4.187497, 21.060325], [2.030999, 2.549173, 19.199311], [2.048123, 5.394744, 18.825165], [3.50841, 3.748591, 16.974285], [2.059592, 1.309107, 16.595718], [2.052018, 4.948945, 14.74776], [0.6032, 2.509461, 14.369194], [2.063487, 0.863308, 12.518314], [2.080611, 3.708879, 12.144168], [0.606614, 2.070555, 10.283154], [3.555563, 4.908002, 9.923141], [2.082416, 3.288553, 8.034928], [6.421224, 5.436102, 23.640529], [6.425804, 1.723911, 25.576501], [4.948536, 4.234139, 25.853377], [3.477951, 2.951038, 27.968863], [6.418404, 5.728514, 27.950425], [4.951121, 4.259084, 30.094539], [3.486289, 1.717879, 30.318815], [6.495521, 4.540173, 1.024664], [5.030689, 1.998968, 1.24894], [3.563406, 0.529538, 3.393053], [6.503859, 3.307015, 3.374616], [5.033274, 2.023913, 5.490102], [6.491106, 4.534141, 5.766978], [3.560586, 0.82195, 7.702949], [4.964294, 2.969499, 23.308551], [3.491147, 1.35005, 21.420337], [6.440096, 4.187497, 21.060325], [4.966099, 2.549173, 19.199311], [4.983223, 5.394744, 18.825165], [6.44351, 3.748591, 16.974285], [4.994692, 1.309107, 16.595718], [4.987118, 4.948945, 14.74776], [3.5383, 2.509461, 14.369194], [4.998587, 0.863308, 12.518314], [5.015711, 3.708879, 12.144168], [3.541714, 2.070555, 10.283154], [6.490663, 4.908002, 9.923141], [5.017516, 3.288553, 8.034928], [0.551024, 5.436102, 23.640529], [0.555604, 1.723911, 25.576501], [-0.921664, 4.234139, 25.853377], [6.413051, 2.951038, 27.968863], [0.548204, 5.728514, 27.950425], [-0.919079, 4.259084, 30.094539], [6.421389, 1.717879, 30.318815], [0.625321, 4.540173, 1.024664], [7.965789, 1.998968, 1.24894], [6.498506, 0.529538, 3.393053], [0.633659, 3.307015, 3.374616], [7.968374, 2.023913, 5.490102], [0.620906, 4.534141, 5.766978], [6.495686, 0.82195, 7.702949], [7.899394, 2.969499, 23.308551], [6.426247, 1.35005, 21.420337], [0.569896, 4.187497, 21.060325], [7.901199, 2.549173, 19.199311], [-0.886977, 5.394744, 18.825165], [0.57331, 3.748591, 16.974285], [7.929792, 1.309107, 16.595718], [-0.883082, 4.948945, 14.74776], [6.4734, 2.509461, 14.369194], [7.933687, 0.863308, 12.518314], [-0.854489, 3.708879, 12.144168], [6.476814, 2.070555, 10.283154], [0.620463, 4.908002, 9.923141], [-0.852684, 3.288553, 8.034928]]}, "relaxed_by_dft_angstrom": {"symbols": ["Ti", "Ti", "Ti", "Ti", "Ti", "Ti", "Ti", "Ti", "Ti", "Ti", "Ti", "Ti", "Ti", "Ti", "Ti", "Ti", "Ti", "Ti", "Ti", "Ti", "Ti", "Ti", "Ti", "Ti", "Ti", "Ti", "Ti", "Ti", "Ti", "Ti", "Ti", "Ti", "Ti", "Ti", "Ti", "Ti", "Ti", "Ti", "Ti", "Ti", "Ti", "Ti", "Ti", "Ti", "Ti", "Ti", "Ti", "Ti", "Ti", "Ti", "Ti", "Ti", "Ti", "Ti", "Ti", "Ti", "Ti", "Ti", "Ti", "Ti", "Ti", "Ti", "Ti", "Ti", "Ti", "Ti", "Ti", "Ti", "Ti", "Ti", "Ti", "Ti", "Ti", "Ti", "Ti", "Ti", "Ti", "Ti", "Ti", "Ti", "Ti", "Ti", "Ti", "Ti"], "cell": [[8.8053, 0.0, 0.0], [-1.46755, 5.287906, 0.0], [-0.073378, 0.969449, 31.313173]], "positions": [[3.495286, 5.414456, 23.63594], [3.494652, 1.707471, 25.536297], [2.023453, 4.215751, 25.852533], [0.554068, 2.956346, 27.962268], [3.489871, 5.748814, 27.931642], [2.02027, 4.261156, 30.074581], [0.552258, 1.728696, 30.354635], [3.559352, 4.529356, 0.988843], [2.09134, 1.996896, 1.268897], [0.621739, 0.509238, 3.411836], [3.557542, 3.301706, 3.381211], [2.088157, 2.042301, 5.490946], [3.552058, 4.550581, 5.807181], [0.616324, 0.843596, 7.707539], [2.031868, 2.946477, 23.2965], [0.565775, 1.336462, 21.414758], [3.506016, 4.17412, 21.056302], [2.039961, 2.541914, 19.194436], [2.046486, 5.387071, 18.822816], [3.515363, 3.746804, 16.9704], [2.055124, 1.305577, 16.597514], [2.056486, 4.952475, 14.745965], [0.596247, 2.511248, 14.373079], [2.065124, 0.870981, 12.520663], [2.071649, 3.716138, 12.149042], [0.605594, 2.083932, 10.287177], [3.545835, 4.92159, 9.92872], [2.079742, 3.311575, 8.046978], [6.430386, 5.414456, 23.63594], [6.429752, 1.707471, 25.536297], [4.958553, 4.215751, 25.852533], [3.489168, 2.956346, 27.962268], [6.424971, 5.748814, 27.931642], [4.95537, 4.261156, 30.074581], [3.487358, 1.728696, 30.354635], [6.494452, 4.529356, 0.988843], [5.02644, 1.996896, 1.268897], [3.556839, 0.509238, 3.411836], [6.492642, 3.301706, 3.381211], [5.023257, 2.042301, 5.490946], [6.487158, 4.550581, 5.807181], [3.551424, 0.843596, 7.707539], [4.966968, 2.946477, 23.2965], [3.500875, 1.336462, 21.414758], [6.441116, 4.17412, 21.056302], [4.975061, 2.541914, 19.194436], [4.981586, 5.387071, 18.822816], [6.450463, 3.746804, 16.9704], [4.990224, 1.305577, 16.597514], [4.991586, 4.952475, 14.745965], [3.531347, 2.511248, 14.373079], [5.000224, 0.870981, 12.520663], [5.006749, 3.716138, 12.149042], [3.540694, 2.083932, 10.287177], [6.480935, 4.92159, 9.92872], [5.014842, 3.311575, 8.046978], [0.560186, 5.414456, 23.63594], [0.559552, 1.707471, 25.536297], [-0.911647, 4.215751, 25.852533], [6.424268, 2.956346, 27.962268], [0.554771, 5.748814, 27.931642], [-0.91483, 4.261156, 30.074581], [6.422458, 1.728696, 30.354635], [0.624252, 4.529356, 0.988843], [7.96154, 1.996896, 1.268897], [6.491939, 0.509238, 3.411836], [0.622442, 3.301706, 3.381211], [7.958357, 2.042301, 5.490946], [0.616958, 4.550581, 5.807181], [6.486524, 0.843596, 7.707539], [7.902068, 2.946477, 23.2965], [6.435975, 1.336462, 21.414758], [0.570916, 4.17412, 21.056302], [7.910161, 2.541914, 19.194436], [-0.888614, 5.387071, 18.822816], [0.580263, 3.746804, 16.9704], [7.925324, 1.305577, 16.597514], [-0.878614, 4.952475, 14.745965], [6.466447, 2.511248, 14.373079], [7.935324, 0.870981, 12.520663], [-0.863451, 3.716138, 12.149042], [6.475794, 2.083932, 10.287177], [0.610735, 4.92159, 9.92872], [-0.855358, 3.311575, 8.046978]]}}, {"cell": "(10-11) twin boundary with one Au", "site": "in place of one Ti, 0.1 Å from site 2, with like sites only 2.94 Å apart, 11 neighbours at 2.70–2.97 Å and the next at 4.01", "energy_from_the_grain_eV": -0.163, "k_mesh": [4, 6, 1], "energy_eV": -221026.3081346348, "stress_GPa": [[1.5149, 0.0389, -0.0985], [0.0389, -0.2474, 0.2951], [-0.0985, 0.2951, -0.1847]], "total_site_moment_bohr_magnetons": 0.0, "start_made_by": "relaxation in the learned potential PET-MAD", "start_angstrom": {"symbols": ["Ti", "Ti", "Ti", "Ti", "Ti", "Ti", "Ti", "Ti", "Ti", "Ti", "Ti", "Ti", "Ti", "Ti", "Ti", "Ti", "Ti", "Ti", "Ti", "Ti", "Ti", "Ti", "Ti", "Ti", "Ti", "Ti", "Ti", "Ti", "Ti", "Ti", "Ti", "Ti", "Ti", "Ti", "Ti", "Ti", "Ti", "Ti", "Ti", "Ti", "Ti", "Ti", "Ti", "Ti", "Ti", "Ti", "Ti", "Ti", "Ti", "Ti", "Ti", "Ti", "Ti", "Ti", "Ti", "Ti", "Ti", "Ti", "Ti", "Ti", "Ti", "Ti", "Ti", "Ti", "Ti", "Ti", "Au", "Ti", "Ti", "Ti", "Ti", "Ti", "Ti", "Ti", "Ti", "Ti", "Ti", "Ti", "Ti", "Ti", "Ti", "Ti", "Ti", "Ti"], "cell": [[8.8053, 0.0, 0.0], [-1.46755, 5.287906, 0.0], [-0.073378, 0.969449, 31.313173]], "positions": [[3.497166, 5.430033, 23.639755], [3.503828, 1.717899, 25.549918], [2.030586, 4.228047, 25.866192], [0.551878, 2.964554, 27.989828], [3.493776, 5.759383, 27.967286], [2.012606, 4.262132, 30.099509], [0.55741, 1.759248, 30.416568], [3.583754, 4.521869, 0.933803], [2.137901, 1.954004, 1.327432], [0.614736, 0.421162, 3.419924], [3.517527, 3.246503, 3.387453], [2.131873, 2.002934, 5.447312], [3.575757, 4.541936, 5.877443], [0.62409, 0.866147, 7.66974], [2.033109, 2.960071, 23.308389], [0.569794, 1.352044, 21.420169], [3.507704, 4.188151, 21.062165], [2.042863, 2.557904, 19.196836], [2.048751, 5.401686, 18.827202], [3.51662, 3.762281, 16.970997], [2.05684, 1.319411, 16.59875], [2.058525, 4.966858, 14.744452], [0.598203, 2.525024, 14.375642], [2.064038, 0.883965, 12.519514], [2.071995, 3.729768, 12.143542], [0.605177, 2.093828, 10.273615], [3.545699, 4.930659, 9.914936], [2.071778, 3.31614, 8.035863], [6.435385, 5.428808, 23.644618], [6.429036, 1.721431, 25.540041], [4.956892, 4.234997, 25.863905], [3.48548, 2.967131, 27.96707], [6.432577, 5.758925, 27.947195], [4.967123, 4.240116, 30.078943], [3.463408, 1.735245, 30.383527], [6.471234, 4.525058, 0.980822], [5.029771, 1.985387, 1.329467], [3.564284, 0.39784, 3.428965], [6.565526, 3.23189, 3.391513], [5.026693, 2.031493, 5.452148], [6.470399, 4.542659, 5.842005], [3.530582, 0.850118, 7.693837], [4.968651, 2.961051, 23.30568], [3.502568, 1.352504, 21.420774], [6.44332, 4.189345, 21.063271], [4.97782, 2.557526, 19.197642], [4.983312, 5.402117, 18.826759], [6.453057, 3.760585, 16.970529], [4.991194, 1.320453, 16.59866], [4.993255, 4.965261, 14.744908], [3.533202, 2.524962, 14.370857], [5.0004, 0.882209, 12.516848], [5.007079, 3.731396, 12.14317], [3.541271, 2.092195, 10.287491], [6.486126, 4.93066, 9.922011], [5.020623, 3.299447, 8.056231], [0.561921, 5.430741, 23.647504], [0.560804, 1.719061, 25.560638], [-0.908906, 4.227524, 25.860539], [6.429944, 2.968853, 27.958397], [0.559987, 5.758693, 27.938475], [-0.906472, 4.281703, 30.097131], [6.450589, 1.737129, 30.353378], [0.625027, 4.525608, 1.014164], [7.907061, 1.979177, 1.283038], [6.491997, 0.37804, 3.431923], [0.620391, 3.181768, 3.387744], [7.911008, 2.027503, 5.486886], [0.613955, 4.551845, 5.787685], [6.504725, 0.857283, 7.718601], [7.907678, 2.960066, 23.304936], [6.438276, 1.352253, 21.421076], [0.574077, 4.188636, 21.065042], [7.912393, 2.556867, 19.19899], [-0.88663, 5.401254, 18.827475], [0.582506, 3.761546, 16.973285], [7.927068, 1.319326, 16.59989], [-0.877742, 4.966467, 14.746132], [6.468294, 2.52382, 14.369748], [7.942004, 0.882588, 12.518364], [-0.857728, 3.727319, 12.147419], [6.481311, 2.091242, 10.295442], [0.611811, 4.934867, 9.925699], [-0.845115, 3.328226, 8.035241]]}, "relaxed_by_dft_angstrom": {"symbols": ["Ti", "Ti", "Ti", "Ti", "Ti", "Ti", "Ti", "Ti", "Ti", "Ti", "Ti", "Ti", "Ti", "Ti", "Ti", "Ti", "Ti", "Ti", "Ti", "Ti", "Ti", "Ti", "Ti", "Ti", "Ti", "Ti", "Ti", "Ti", "Ti", "Ti", "Ti", "Ti", "Ti", "Ti", "Ti", "Ti", "Ti", "Ti", "Ti", "Ti", "Ti", "Ti", "Ti", "Ti", "Ti", "Ti", "Ti", "Ti", "Ti", "Ti", "Ti", "Ti", "Ti", "Ti", "Ti", "Ti", "Ti", "Ti", "Ti", "Ti", "Ti", "Ti", "Ti", "Ti", "Ti", "Ti", "Au", "Ti", "Ti", "Ti", "Ti", "Ti", "Ti", "Ti", "Ti", "Ti", "Ti", "Ti", "Ti", "Ti", "Ti", "Ti", "Ti", "Ti"], "cell": [[8.8053, 0.0, 0.0], [-1.46755, 5.287906, 0.0], [-0.073378, 0.969449, 31.313173]], "positions": [[3.499965, 5.420291, 23.643637], [3.504305, 1.714435, 25.550701], [2.034424, 4.222211, 25.871254], [0.561672, 2.952955, 27.99324], [3.495781, 5.753795, 27.974972], [2.010905, 4.260681, 30.098027], [0.562557, 1.74834, 30.406907], [3.591386, 4.517463, 0.941977], [2.148876, 1.959124, 1.322193], [0.61511, 0.520765, 3.419186], [3.532006, 3.259621, 3.381241], [2.146501, 2.005085, 5.443063], [3.572465, 4.555604, 5.859903], [0.624235, 0.879314, 7.664495], [2.036831, 2.950486, 23.310237], [0.572474, 1.342113, 21.421447], [3.51164, 4.179898, 21.063459], [2.045002, 2.550485, 19.198322], [2.05062, 5.395007, 18.830285], [3.518308, 3.757571, 16.971212], [2.057422, 1.315548, 16.59876], [2.059231, 4.96579, 14.742239], [0.595418, 2.523515, 14.376127], [2.062878, 0.888472, 12.517712], [2.063812, 3.729625, 12.141248], [0.601401, 2.093674, 10.269897], [3.545038, 4.940003, 9.904329], [2.066826, 3.326009, 8.037946], [6.440139, 5.421365, 23.649394], [6.432613, 1.714989, 25.545156], [4.961244, 4.224332, 25.869274], [3.491373, 2.957639, 27.973923], [6.426107, 5.754518, 27.955595], [4.971754, 4.232225, 30.093235], [3.468204, 1.728964, 30.374242], [6.471246, 4.518729, 0.977084], [5.03741, 1.971211, 1.319662], [3.57066, 0.442361, 3.42688], [6.56439, 3.251908, 3.388174], [5.032145, 2.034006, 5.448342], [6.460152, 4.550288, 5.8409], [3.519374, 0.847804, 7.692426], [4.973171, 2.953943, 23.309615], [3.507052, 1.343555, 21.424201], [6.446636, 4.179759, 21.066188], [4.981629, 2.550015, 19.19883], [4.987109, 5.394274, 18.828293], [6.455142, 3.756748, 16.968778], [4.991403, 1.315808, 16.600628], [4.993388, 4.966149, 14.745029], [3.53323, 2.524396, 14.37082], [4.995706, 0.882472, 12.51052], [5.002965, 3.730565, 12.147161], [3.536222, 2.102796, 10.28031], [6.468577, 4.935447, 9.916518], [5.01438, 3.29423, 8.043403], [0.565036, 5.420392, 23.65178], [0.565518, 1.71769, 25.558522], [-0.906898, 4.224553, 25.87023], [6.431922, 2.962293, 27.968396], [0.561809, 5.749598, 27.949274], [-0.904979, 4.273866, 30.088221], [6.440655, 1.722494, 30.345899], [0.634862, 4.52447, 1.033202], [7.897711, 1.975632, 1.270631], [6.490721, 0.408111, 3.419673], [0.598595, 3.220312, 3.391569], [7.882193, 2.030863, 5.502929], [0.606508, 4.541218, 5.777703], [6.497942, 0.849057, 7.727903], [7.910362, 2.95169, 23.308732], [6.441704, 1.342772, 21.424111], [0.577994, 4.179554, 21.067311], [7.915592, 2.550097, 19.199593], [-0.88447, 5.393904, 18.828497], [0.585383, 3.757811, 16.972125], [7.928656, 1.315712, 16.599912], [-0.877641, 4.963531, 14.742646], [6.464379, 2.522701, 14.366509], [7.939674, 0.885791, 12.514519], [-0.859187, 3.730803, 12.140517], [6.475252, 2.100841, 10.291759], [0.611952, 4.93652, 9.927104], [-0.857269, 3.343203, 8.0501]]}}, {"cell": "(10-11) twin boundary with one Au", "site": "in place of one Ti, 0.0 Å from site 8, with like sites only 2.86 Å apart, 12 neighbours at 2.84–2.96 Å and the next at 4.15", "energy_from_the_grain_eV": -0.032, "k_mesh": [4, 6, 1], "energy_eV": -221026.17889687666, "stress_GPa": [[2.0782, 0.0286, -0.1023], [0.0286, -0.3107, 0.2064], [-0.1023, 0.2064, -0.2698]], "total_site_moment_bohr_magnetons": 0.0, "start_made_by": "relaxation in the learned potential PET-MAD", "start_angstrom": {"symbols": ["Ti", "Ti", "Ti", "Ti", "Ti", "Ti", "Ti", "Ti", "Ti", "Ti", "Ti", "Ti", "Ti", "Ti", "Ti", "Ti", "Ti", "Ti", "Ti", "Ti", "Ti", "Ti", "Ti", "Ti", "Ti", "Ti", "Ti", "Ti", "Ti", "Ti", "Ti", "Ti", "Ti", "Ti", "Ti", "Ti", "Ti", "Ti", "Ti", "Ti", "Ti", "Ti", "Ti", "Ti", "Ti", "Ti", "Ti", "Ti", "Ti", "Ti", "Ti", "Ti", "Ti", "Ti", "Ti", "Ti", "Ti", "Ti", "Ti", "Ti", "Ti", "Ti", "Ti", "Ti", "Ti", "Ti", "Ti", "Ti", "Ti", "Ti", "Ti", "Au", "Ti", "Ti", "Ti", "Ti", "Ti", "Ti", "Ti", "Ti", "Ti", "Ti", "Ti", "Ti"], "cell": [[8.8053, 0.0, 0.0], [-1.46755, 5.287906, 0.0], [-0.073378, 0.969449, 31.313173]], "positions": [[3.55115, 5.40917, 23.654762], [3.503066, 1.72716, 25.507564], [2.026819, 4.239685, 25.832649], [0.556808, 2.96775, 27.946708], [3.499422, 5.757529, 27.927879], [2.029079, 4.264953, 30.068644], [0.558964, 1.737958, 30.348492], [3.564246, 4.531813, 0.992722], [2.096128, 1.999679, 1.27011], [0.62919, 0.507599, 3.416256], [3.556802, 3.299616, 3.388261], [2.090587, 2.036639, 5.501577], [3.553514, 4.545274, 5.814079], [0.61731, 0.836443, 7.719619], [2.038349, 2.986818, 23.264162], [0.563521, 1.375932, 21.385914], [3.502142, 4.218404, 21.029093], [2.032529, 2.528636, 19.21953], [2.025806, 5.367847, 18.7875], [3.535105, 3.734395, 16.989232], [2.046829, 1.305293, 16.598343], [2.054291, 4.938583, 14.768347], [0.586929, 2.496646, 14.383113], [2.063484, 0.857871, 12.53887], [2.070699, 3.705258, 12.165252], [0.603629, 2.074855, 10.301985], [3.546418, 4.911246, 9.944726], [2.080558, 3.303998, 8.058831], [6.392819, 5.393149, 23.627671], [6.438469, 1.733194, 25.570501], [4.968439, 4.241975, 25.833662], [3.495835, 2.965744, 27.953127], [6.43645, 5.765251, 27.941286], [4.960434, 4.270701, 30.073866], [3.496877, 1.734944, 30.350344], [6.50229, 4.531516, 0.990339], [5.029858, 1.999918, 1.273418], [3.562256, 0.507232, 3.415442], [6.492531, 3.301208, 3.388445], [5.025073, 2.036532, 5.499727], [6.488887, 4.545072, 5.815889], [3.552748, 0.835256, 7.720632], [4.999905, 2.941527, 23.309636], [3.505111, 1.389506, 21.374158], [6.419206, 4.172048, 21.072174], [4.934514, 2.556982, 19.251507], [4.983347, 5.355468, 18.856395], [6.442426, 3.710639, 17.019042], [4.992191, 1.287133, 16.626], [4.99155, 4.937229, 14.76498], [3.53104, 2.498294, 14.38758], [5.000534, 0.858191, 12.539036], [5.008683, 3.702353, 12.16755], [3.539724, 2.073893, 10.30176], [6.480269, 4.911187, 9.941946], [5.01401, 3.303975, 8.056039], [0.575182, 5.45496, 23.602858], [0.562122, 1.729043, 25.503087], [-0.90011, 4.239776, 25.830528], [6.430494, 2.97736, 27.9753], [0.563765, 5.763421, 27.930195], [-0.905703, 4.269209, 30.075886], [6.42698, 1.738435, 30.363378], [0.630198, 4.532329, 0.989794], [7.968839, 2.000221, 1.275573], [6.496939, 0.507417, 3.41504], [0.623715, 3.300877, 3.38718], [7.960419, 2.036639, 5.498946], [0.618419, 4.545285, 5.814886], [6.48655, 0.835767, 7.718331], [7.891204, 3.004749, 23.281064], [6.451783, 1.346166, 21.423772], [0.585211, 4.229944, 21.044341], [7.95191, 2.520188, 19.238644], [-0.881603, 5.355708, 18.824203], [0.561286, 3.726155, 16.968197], [7.920287, 1.273965, 16.635651], [-0.886509, 4.938364, 14.764019], [6.466507, 2.496103, 14.406414], [7.928539, 0.860103, 12.532705], [-0.869644, 3.703414, 12.165995], [6.474429, 2.07502, 10.296057], [0.609459, 4.911683, 9.943761], [-0.85503, 3.304384, 8.0558]]}, "relaxed_by_dft_angstrom": {"symbols": ["Ti", "Ti", "Ti", "Ti", "Ti", "Ti", "Ti", "Ti", "Ti", "Ti", "Ti", "Ti", "Ti", "Ti", "Ti", "Ti", "Ti", "Ti", "Ti", "Ti", "Ti", "Ti", "Ti", "Ti", "Ti", "Ti", "Ti", "Ti", "Ti", "Ti", "Ti", "Ti", "Ti", "Ti", "Ti", "Ti", "Ti", "Ti", "Ti", "Ti", "Ti", "Ti", "Ti", "Ti", "Ti", "Ti", "Ti", "Ti", "Ti", "Ti", "Ti", "Ti", "Ti", "Ti", "Ti", "Ti", "Ti", "Ti", "Ti", "Ti", "Ti", "Ti", "Ti", "Ti", "Ti", "Ti", "Ti", "Ti", "Ti", "Ti", "Ti", "Au", "Ti", "Ti", "Ti", "Ti", "Ti", "Ti", "Ti", "Ti", "Ti", "Ti", "Ti", "Ti"], "cell": [[8.8053, 0.0, 0.0], [-1.46755, 5.287906, 0.0], [-0.073378, 0.969449, 31.313173]], "positions": [[3.542073, 5.396826, 23.664293], [3.500752, 1.718739, 25.538032], [2.02955, 4.219525, 25.841466], [0.557492, 2.965432, 27.947035], [3.492742, 5.748199, 27.942214], [2.025954, 4.262654, 30.076041], [0.557216, 1.733975, 30.35035], [3.563975, 4.534646, 0.993755], [2.093868, 2.002281, 1.269451], [0.623518, 0.513698, 3.418056], [3.560282, 3.305363, 3.387283], [2.088603, 2.04355, 5.499241], [3.550589, 4.550056, 5.816001], [0.61471, 0.841102, 7.719338], [2.028552, 2.977233, 23.286063], [0.559721, 1.375329, 21.379391], [3.491009, 4.248051, 21.03135], [2.033178, 2.539904, 19.202082], [2.027668, 5.373783, 18.783129], [3.530997, 3.733896, 16.996085], [2.052898, 1.305342, 16.590148], [2.056762, 4.928171, 14.772527], [0.586614, 2.494068, 14.380331], [2.063166, 0.858366, 12.536111], [2.069377, 3.704954, 12.164532], [0.602583, 2.075745, 10.303705], [3.54412, 4.913945, 9.942433], [2.077185, 3.308938, 8.057661], [6.394223, 5.370726, 23.624162], [6.438531, 1.724258, 25.582844], [4.966695, 4.227052, 25.848786], [3.503424, 2.960313, 27.957756], [6.436529, 5.74705, 27.944773], [4.963782, 4.263678, 30.077293], [3.493548, 1.731569, 30.355719], [6.502058, 4.536244, 0.994014], [5.029141, 2.00189, 1.271839], [3.558591, 0.514697, 3.41793], [6.495786, 3.306117, 3.387029], [5.023448, 2.04403, 5.497779], [6.486196, 4.550043, 5.815859], [3.550356, 0.840187, 7.718586], [4.995464, 2.912566, 23.317291], [3.493301, 1.407576, 21.370891], [6.431086, 4.182663, 21.062267], [4.929197, 2.584216, 19.262156], [4.996427, 5.37349, 18.823561], [6.442661, 3.706471, 17.017563], [4.991244, 1.284553, 16.617077], [4.989134, 4.936079, 14.76533], [3.535853, 2.494073, 14.388847], [5.001711, 0.856328, 12.535054], [5.004932, 3.701097, 12.165637], [3.536444, 2.0752, 10.301663], [6.476937, 4.916131, 9.940929], [5.011645, 3.30901, 8.055951], [0.577784, 5.45078, 23.606595], [0.561915, 1.726551, 25.513341], [-0.902026, 4.231555, 25.829403], [6.436141, 2.964699, 27.967714], [0.56245, 5.761284, 27.926376], [-0.906697, 4.263736, 30.07779], [6.427464, 1.730768, 30.359835], [0.630258, 4.53492, 0.991853], [7.965904, 2.002625, 1.270424], [6.494213, 0.514544, 3.415773], [0.625993, 3.305347, 3.386899], [7.95868, 2.044216, 5.498407], [0.616086, 4.54939, 5.817455], [6.484558, 0.84037, 7.716804], [7.914825, 2.995306, 23.287068], [6.447333, 1.347425, 21.422728], [0.597046, 4.234621, 21.049443], [7.958987, 2.527226, 19.231475], [-0.870057, 5.356328, 18.79612], [0.576027, 3.727165, 16.967148], [7.930567, 1.271442, 16.614647], [-0.878711, 4.931538, 14.764895], [6.46508, 2.497638, 14.395197], [7.926913, 0.857048, 12.534599], [-0.870035, 3.705723, 12.162833], [6.471304, 2.077023, 10.296778], [0.60773, 4.91456, 9.942394], [-0.858742, 3.308944, 8.057291]]}}, {"cell": "(10-11) twin boundary with one Au", "site": "in place of one Ti, 0.0 Å from site 8, with like sites only 2.88 Å apart, 12 neighbours at 2.84–2.97 Å and the next at 4.14", "energy_from_the_grain_eV": 0.006, "k_mesh": [4, 6, 1], "energy_eV": -221026.1410833766, "stress_GPa": [[2.0686, 0.0216, -0.104], [0.0216, -0.325, 0.2297], [-0.104, 0.2297, -0.2951]], "total_site_moment_bohr_magnetons": 0.0, "start_made_by": "relaxation in the learned potential PET-MAD", "start_angstrom": {"symbols": ["Ti", "Ti", "Ti", "Ti", "Ti", "Ti", "Ti", "Ti", "Ti", "Ti", "Ti", "Ti", "Ti", "Ti", "Ti", "Ti", "Ti", "Ti", "Ti", "Ti", "Ti", "Ti", "Ti", "Ti", "Ti", "Ti", "Ti", "Ti", "Ti", "Ti", "Ti", "Ti", "Ti", "Ti", "Ti", "Ti", "Ti", "Ti", "Ti", "Ti", "Ti", "Ti", "Ti", "Ti", "Ti", "Ti", "Ti", "Ti", "Ti", "Ti", "Ti", "Ti", "Ti", "Ti", "Ti", "Ti", "Ti", "Ti", "Ti", "Ti", "Ti", "Ti", "Ti", "Ti", "Ti", "Ti", "Ti", "Ti", "Ti", "Ti", "Au", "Ti", "Ti", "Ti", "Ti", "Ti", "Ti", "Ti", "Ti", "Ti", "Ti", "Ti", "Ti", "Ti"], "cell": [[8.8053, 0.0, 0.0], [-1.46755, 5.287906, 0.0], [-0.073378, 0.969449, 31.313173]], "positions": [[3.489722, 5.347722, 23.656205], [3.506592, 1.744896, 25.494121], [2.05059, 4.251902, 25.909146], [0.552493, 2.98358, 27.942127], [3.520271, 5.781771, 27.93991], [2.024718, 4.282856, 30.048994], [0.558856, 1.753489, 30.343689], [3.568926, 4.54446, 0.976343], [2.093587, 2.015322, 1.263514], [0.628996, 0.520518, 3.409008], [3.558384, 3.312865, 3.379443], [2.091696, 2.046336, 5.492978], [3.553863, 4.55583, 5.805459], [0.618188, 0.843984, 7.713878], [2.031438, 2.895126, 23.351378], [0.542688, 1.340915, 21.425755], [3.495757, 4.127848, 21.099745], [2.036479, 2.52237, 19.231713], [2.050487, 5.364564, 18.860058], [3.513335, 3.727915, 16.992454], [2.049068, 1.292683, 16.623193], [2.054887, 4.94362, 14.763742], [0.598387, 2.500269, 14.389902], [2.065201, 0.864272, 12.531014], [2.072391, 3.708207, 12.164228], [0.605839, 2.081083, 10.294923], [3.545528, 4.917833, 9.938182], [2.081232, 3.312815, 8.049136], [6.44477, 5.439596, 23.637251], [6.380581, 1.740232, 25.496263], [4.958557, 4.25105, 25.866751], [3.50138, 2.961274, 27.967483], [6.445619, 5.803296, 27.882698], [4.971875, 4.290402, 30.055916], [3.492732, 1.75638, 30.365864], [6.501906, 4.546352, 0.983735], [5.036041, 2.015369, 1.26453], [3.563997, 0.519304, 3.403995], [6.493977, 3.313019, 3.382265], [5.025327, 2.046796, 5.493144], [6.489974, 4.555322, 5.809092], [3.553153, 0.843666, 7.713547], [4.992602, 2.902847, 23.339622], [3.49935, 1.295239, 21.460326], [6.485713, 4.19526, 21.079448], [4.9788, 2.522917, 19.234714], [4.970934, 5.361506, 18.857059], [6.44364, 3.733168, 16.981457], [4.990998, 1.290694, 16.62702], [4.985454, 4.941242, 14.757949], [3.529726, 2.49884, 14.394318], [4.997636, 0.864702, 12.529099], [5.004956, 3.708224, 12.160632], [3.539745, 2.081881, 10.292034], [6.481253, 4.917985, 9.938748], [5.015547, 3.312611, 8.049885], [0.57265, 5.369044, 23.672415], [0.612545, 1.706015, 25.476079], [-0.91084, 4.233554, 25.824615], [6.437272, 3.003558, 27.938892], [0.536317, 5.776166, 27.912161], [-0.909377, 4.288046, 30.067586], [6.433566, 1.759441, 30.343461], [0.628603, 4.545432, 0.982017], [7.967707, 2.015167, 1.265924], [6.498077, 0.519372, 3.408603], [0.623028, 3.313605, 3.381982], [7.961309, 2.046385, 5.494129], [0.619421, 4.556014, 5.807541], [6.487355, 0.84419, 7.713499], [7.889521, 2.955394, 23.284941], [6.450277, 1.279196, 21.431072], [0.520925, 4.17762, 21.045124], [7.903537, 2.508811, 19.172812], [-0.892362, 5.360547, 18.855874], [0.582278, 3.73891, 16.991612], [7.921282, 1.290685, 16.597751], [-0.87797, 4.940239, 14.7603], [6.460203, 2.498742, 14.387213], [7.934029, 0.864201, 12.533236], [-0.864248, 3.708301, 12.160993], [6.475962, 2.081285, 10.293774], [0.611797, 4.917197, 9.93851], [-0.854219, 3.312514, 8.050773]]}, "relaxed_by_dft_angstrom": {"symbols": ["Ti", "Ti", "Ti", "Ti", "Ti", "Ti", "Ti", "Ti", "Ti", "Ti", "Ti", "Ti", "Ti", "Ti", "Ti", "Ti", "Ti", "Ti", "Ti", "Ti", "Ti", "Ti", "Ti", "Ti", "Ti", "Ti", "Ti", "Ti", "Ti", "Ti", "Ti", "Ti", "Ti", "Ti", "Ti", "Ti", "Ti", "Ti", "Ti", "Ti", "Ti", "Ti", "Ti", "Ti", "Ti", "Ti", "Ti", "Ti", "Ti", "Ti", "Ti", "Ti", "Ti", "Ti", "Ti", "Ti", "Ti", "Ti", "Ti", "Ti", "Ti", "Ti", "Ti", "Ti", "Ti", "Ti", "Ti", "Ti", "Ti", "Ti", "Au", "Ti", "Ti", "Ti", "Ti", "Ti", "Ti", "Ti", "Ti", "Ti", "Ti", "Ti", "Ti", "Ti"], "cell": [[8.8053, 0.0, 0.0], [-1.46755, 5.287906, 0.0], [-0.073378, 0.969449, 31.313173]], "positions": [[3.474295, 5.34576, 23.651746], [3.509174, 1.696227, 25.538643], [2.055061, 4.219538, 25.90703], [0.55819, 2.972966, 27.953214], [3.504054, 5.761915, 27.944332], [2.020393, 4.284281, 30.059907], [0.557764, 1.750618, 30.345155], [3.568004, 4.545856, 0.982017], [2.089039, 2.020291, 1.26475], [0.623311, 0.528278, 3.411494], [3.558297, 3.319996, 3.380523], [2.088668, 2.055948, 5.491604], [3.550107, 4.563604, 5.808148], [0.614432, 0.853843, 7.71142], [2.04863, 2.8651, 23.35431], [0.550377, 1.365744, 21.418451], [3.49576, 4.123462, 21.100453], [2.042395, 2.523064, 19.208434], [2.066149, 5.375878, 18.841338], [3.519694, 3.725324, 16.988241], [2.045443, 1.295457, 16.616071], [2.057553, 4.951975, 14.759985], [0.599854, 2.503336, 14.385069], [2.06459, 0.872006, 12.527213], [2.068331, 3.715766, 12.161912], [0.602796, 2.089089, 10.29347], [3.541838, 4.92739, 9.933836], [2.076809, 3.321525, 8.048696], [6.448149, 5.410778, 23.637059], [6.394253, 1.708706, 25.50479], [4.951428, 4.237634, 25.893562], [3.502457, 2.955232, 27.975913], [6.439812, 5.779003, 27.902161], [4.968736, 4.287556, 30.066035], [3.491024, 1.757141, 30.367841], [6.500008, 4.548725, 0.986615], [5.033064, 2.016991, 1.267088], [3.557428, 0.527043, 3.407252], [6.49432, 3.319861, 3.38143], [5.022057, 2.056173, 5.490396], [6.486201, 4.562605, 5.809975], [3.549507, 0.853194, 7.711518], [4.984276, 2.90015, 23.344455], [3.515573, 1.290921, 21.436012], [6.492566, 4.218419, 21.077844], [4.98692, 2.53294, 19.22598], [4.972151, 5.373797, 18.854657], [6.447304, 3.743387, 16.97303], [5.000264, 1.2884, 16.631541], [4.990165, 4.951603, 14.752834], [3.532467, 2.507878, 14.386295], [4.997017, 0.871324, 12.523643], [5.004655, 3.715933, 12.157349], [3.536803, 2.091377, 10.291343], [6.476918, 4.926981, 9.93589], [5.011397, 3.321676, 8.048972], [0.585894, 5.330223, 23.666311], [0.609533, 1.65779, 25.483312], [-0.915501, 4.214238, 25.861089], [6.432717, 2.980438, 27.949599], [0.54663, 5.758329, 27.919249], [-0.907267, 4.279251, 30.067574], [6.427123, 1.757045, 30.348654], [0.62612, 4.550509, 0.987972], [7.964648, 2.018638, 1.267635], [6.493118, 0.526452, 3.411275], [0.623111, 3.320069, 3.382209], [7.958342, 2.055791, 5.492466], [0.615683, 4.56324, 5.809678], [6.484886, 0.853825, 7.710274], [7.895563, 2.948106, 23.283148], [6.423261, 1.27499, 21.435601], [0.536572, 4.189785, 21.030882], [7.913088, 2.511522, 19.160176], [-0.884717, 5.366384, 18.84259], [0.588888, 3.74372, 16.977801], [7.928475, 1.29805, 16.594223], [-0.876231, 4.942474, 14.752869], [6.456977, 2.504799, 14.382886], [7.932869, 0.873242, 12.528385], [-0.86721, 3.716905, 12.155052], [6.472248, 2.089566, 10.291798], [0.609892, 4.926677, 9.935647], [-0.858153, 3.322136, 8.050676]]}}, {"cell": "clean Σ7(0001) twist boundary", "k_mesh": [5, 5, 1], "energy_eV": -210364.32520815844, "stress_GPa": [[0.4088, 0.0046, 0.0438], [0.0046, 0.4026, -0.0083], [0.0438, -0.0083, -0.0734]], "total_site_moment_bohr_magnetons": 0.0, "start_made_by": "relaxation in the learned potential PET-MAD", "start_angstrom": {"symbols": ["Ti", "Ti", "Ti", "Ti", "Ti", "Ti", "Ti", "Ti", "Ti", "Ti", "Ti", "Ti", "Ti", "Ti", "Ti", "Ti", "Ti", "Ti", "Ti", "Ti", "Ti", "Ti", "Ti", "Ti", "Ti", "Ti", "Ti", "Ti", "Ti", "Ti", "Ti", "Ti", "Ti", "Ti", "Ti", "Ti", "Ti", "Ti", "Ti", "Ti", "Ti", "Ti", "Ti", "Ti", "Ti", "Ti", "Ti", "Ti", "Ti", "Ti", "Ti", "Ti", "Ti", "Ti", "Ti", "Ti", "Ti", "Ti", "Ti", "Ti", "Ti", "Ti", "Ti", "Ti", "Ti", "Ti", "Ti", "Ti", "Ti", "Ti", "Ti", "Ti", "Ti", "Ti", "Ti", "Ti", "Ti", "Ti", "Ti", "Ti", "Ti", "Ti", "Ti", "Ti"], "cell": [[7.33775, 2.541871, 0.0], [1.46755, 7.625613, 0.0], [-0.807153, 4.109358, 27.962689]], "positions": [[0.026623, 4.550749, 22.176398], [5.825414, 6.242931, 24.492771], [1.443164, 7.153359, 22.154396], [-0.039264, 6.23098, 24.472934], [2.839313, 9.519885, 22.172895], [1.373653, 8.772107, 24.494245], [2.772875, 4.527202, 22.146873], [2.87773, 11.276286, 24.491378], [4.385766, 6.988224, 22.151148], [2.867953, 6.221687, 24.470263], [5.801226, 9.612466, 22.259482], [4.328165, 8.735731, 24.47146], [7.204472, 12.22364, 22.175711], [5.783534, 11.327519, 24.471704], [-0.05712, 4.52746, 26.816563], [8.087363, 9.731562, 1.180415], [1.414667, 7.071048, 26.822029], [0.752149, 2.10999, 1.174958], [2.874695, 9.606024, 26.821847], [2.220345, 4.650887, 1.187647], [4.339095, 12.153985, 26.8162], [3.68633, 7.198532, 1.180938], [4.343913, 7.060491, 26.81604], [3.691148, 2.105037, 1.180778], [5.809898, 9.608135, 26.809331], [5.155548, 4.652999, 1.175131], [7.278094, 12.149033, 26.82202], [6.615577, 7.187975, 1.174949], [2.20483, 8.016091, 3.504207], [8.003621, 9.708273, 5.82058], [2.246709, 2.931503, 3.525274], [0.825771, 2.035382, 5.821267], [3.702078, 5.523291, 3.525518], [2.229017, 4.646557, 5.737496], [5.16229, 8.037336, 3.526715], [3.644477, 7.270799, 5.84583], [5.152513, 2.982736, 3.5056], [5.257368, 9.73182, 5.850105], [6.65659, 5.486916, 3.502733], [5.19093, 4.739137, 5.824083], [8.069507, 8.028043, 3.524044], [6.587079, 7.105664, 5.842582], [1.187914, 5.883676, 19.805427], [6.852117, 8.249996, 17.506863], [4.00826, 4.930708, 19.802612], [2.271343, 4.645324, 17.484077], [0.864103, 8.848567, 19.831449], [6.462654, 11.196822, 17.506618], [3.422934, 7.851151, 19.801925], [1.804136, 7.528878, 17.486944], [6.150036, 6.64869, 19.827175], [4.536603, 6.490963, 17.485551], [3.073543, 10.793614, 19.823926], [-0.062819, 2.831692, 17.508059], [5.809677, 9.610839, 19.71884], [4.107738, 9.386911, 17.505388], [1.18703, 5.976793, 15.156475], [6.843214, 8.282229, 12.840503], [3.912207, 4.888755, 15.156302], [2.230226, 4.648986, 12.827987], [8.110665, 11.428146, 15.162122], [6.428339, 11.178031, 12.840684], [3.492051, 7.798444, 15.161759], [1.814521, 7.558761, 12.834696], [6.215722, 6.700261, 15.162282], [4.538192, 6.460579, 12.835219], [1.601905, 3.080992, 15.156294], [-0.080422, 2.830876, 12.834856], [5.800017, 9.610037, 15.168991], [4.118037, 9.370268, 12.840676], [1.178126, 6.009026, 10.490115], [6.842329, 8.375347, 8.191551], [3.922505, 4.872112, 10.49159], [2.220566, 4.648183, 8.278138], [8.093062, 11.42733, 10.488919], [4.9567, 3.465408, 8.173052], [3.493641, 7.768059, 10.511427], [1.880207, 7.610332, 8.169803], [6.226108, 6.730145, 10.510034], [4.607309, 6.407872, 8.195053], [1.567589, 3.0622, 10.49036], [7.16614, 5.410455, 8.165529], [5.7589, 9.613698, 10.512901], [4.021983, 9.328314, 8.194366]]}, "relaxed_by_dft_angstrom": {"symbols": ["Ti", "Ti", "Ti", "Ti", "Ti", "Ti", "Ti", "Ti", "Ti", "Ti", "Ti", "Ti", "Ti", "Ti", "Ti", "Ti", "Ti", "Ti", "Ti", "Ti", "Ti", "Ti", "Ti", "Ti", "Ti", "Ti", "Ti", "Ti", "Ti", "Ti", "Ti", "Ti", "Ti", "Ti", "Ti", "Ti", "Ti", "Ti", "Ti", "Ti", "Ti", "Ti", "Ti", "Ti", "Ti", "Ti", "Ti", "Ti", "Ti", "Ti", "Ti", "Ti", "Ti", "Ti", "Ti", "Ti", "Ti", "Ti", "Ti", "Ti", "Ti", "Ti", "Ti", "Ti", "Ti", "Ti", "Ti", "Ti", "Ti", "Ti", "Ti", "Ti", "Ti", "Ti", "Ti", "Ti", "Ti", "Ti", "Ti", "Ti", "Ti", "Ti", "Ti", "Ti"], "cell": [[7.33775, 2.541871, 0.0], [1.46755, 7.625613, 0.0], [-0.807153, 4.109358, 27.962689]], "positions": [[0.007538, 4.531087, 22.194856], [5.830472, 6.239214, 24.503041], [1.451933, 7.139139, 22.212168], [-0.025719, 6.205534, 24.46635], [2.840224, 9.545436, 22.193443], [1.378052, 8.770845, 24.504069], [2.784829, 4.533236, 22.210653], [2.882158, 11.272352, 24.502992], [4.376082, 6.989799, 22.211891], [2.869798, 6.218972, 24.490351], [5.806058, 9.609981, 22.290383], [4.308313, 8.737464, 24.465899], [7.233891, 12.211301, 22.194242], [5.804477, 11.345759, 24.466899], [-0.050602, 4.526741, 26.825124], [8.080845, 9.732282, 1.171854], [1.408092, 7.073894, 26.839852], [0.749481, 2.105907, 1.159146], [2.868053, 9.599207, 26.83786], [2.221505, 4.652288, 1.194995], [4.342495, 12.149384, 26.834923], [3.684075, 7.195319, 1.170644], [4.346168, 7.063703, 26.826334], [3.687748, 2.109639, 1.162055], [5.808738, 9.606734, 26.801983], [5.16219, 4.659815, 1.159118], [7.280762, 12.153115, 26.837832], [6.622151, 7.185128, 1.157126], [2.199771, 8.019809, 3.493937], [8.022705, 9.727936, 5.802122], [2.225766, 2.913264, 3.530079], [0.796352, 2.047722, 5.802736], [3.72193, 5.521559, 3.531079], [2.224185, 4.649041, 5.706595], [5.160445, 8.040051, 3.506627], [3.654161, 7.269223, 5.785087], [5.148085, 2.986671, 3.493986], [5.245414, 9.725786, 5.786325], [6.652191, 5.488178, 3.492909], [5.190019, 4.713587, 5.803535], [8.055962, 8.053489, 3.530628], [6.578311, 7.119883, 5.78481], [1.196551, 5.907739, 19.784879], [6.871194, 8.244237, 17.512423], [3.976363, 4.930169, 19.78408], [2.26679, 4.645786, 17.474254], [0.855242, 8.858607, 19.767669], [6.449977, 11.221532, 17.511423], [3.433357, 7.825809, 19.783466], [1.798564, 7.526868, 17.47533], [6.159613, 6.646559, 19.766432], [4.530526, 6.489388, 17.475281], [3.060123, 10.783664, 19.766154], [-0.06554, 2.829856, 17.487971], [5.804268, 9.610326, 19.68794], [4.085717, 9.368309, 17.511972], [1.190667, 5.967999, 15.140462], [6.839576, 8.291023, 12.856516], [3.911244, 4.893536, 15.140491], [2.229669, 4.650717, 12.820639], [8.1058, 11.425136, 15.143399], [6.421177, 11.177827, 12.858508], [3.485732, 7.800195, 15.153199], [1.815423, 7.554941, 12.844989], [6.21482, 6.704081, 15.151989], [4.544511, 6.458828, 12.843779], [1.609066, 3.081195, 15.13847], [-0.075557, 2.833887, 12.853579], [5.800575, 9.608305, 15.176339], [4.118999, 9.365486, 12.856487], [1.159049, 6.014785, 10.484555], [6.833692, 8.351283, 8.212099], [3.944527, 4.890713, 10.485006], [2.225975, 4.648697, 8.309038], [8.095783, 11.429166, 10.509007], [4.970121, 3.475358, 8.230824], [3.499718, 7.769634, 10.521697], [1.87063, 7.612464, 8.230546], [6.23168, 6.732154, 10.521648], [4.596886, 6.433213, 8.213512], [1.580266, 3.03749, 10.485555], [7.175001, 5.400415, 8.229309], [5.763454, 9.613237, 10.522724], [4.05388, 9.328853, 8.212898]]}}, {"cell": "Σ7(0001) twist boundary with one Au", "site": "in place of one Ti, with the grains slid, 12 neighbours at 2.69–3.12 Å and the next at 3.93", "energy_from_the_grain_eV": -0.356, "k_mesh": [5, 5, 1], "energy_eV": -221024.6844063535, "stress_GPa": [[0.6344, 0.0781, 0.0814], [0.0781, 0.6927, -0.2066], [0.0814, -0.2066, -0.0315]], "total_site_moment_bohr_magnetons": 0.0, "start_made_by": "relaxation in the learned potential PET-MAD", "start_angstrom": {"symbols": ["Ti", "Ti", "Ti", "Ti", "Ti", "Ti", "Ti", "Ti", "Ti", "Ti", "Ti", "Ti", "Ti", "Ti", "Ti", "Ti", "Ti", "Ti", "Ti", "Ti", "Ti", "Ti", "Ti", "Ti", "Ti", "Ti", "Ti", "Ti", "Ti", "Ti", "Ti", "Ti", "Ti", "Ti", "Ti", "Ti", "Ti", "Ti", "Ti", "Ti", "Ti", "Ti", "Ti", "Ti", "Ti", "Ti", "Ti", "Ti", "Ti", "Ti", "Ti", "Ti", "Ti", "Ti", "Ti", "Ti", "Ti", "Ti", "Ti", "Ti", "Ti", "Ti", "Ti", "Ti", "Ti", "Ti", "Ti", "Ti", "Ti", "Ti", "Ti", "Ti", "Ti", "Au", "Ti", "Ti", "Ti", "Ti", "Ti", "Ti", "Ti", "Ti", "Ti", "Ti"], "cell": [[7.33775, 2.541871, 0.0], [1.46755, 7.625613, 0.0], [-0.807153, 4.109358, 27.962689]], "positions": [[-0.147178, 3.872909, 22.167958], [5.693213, 5.668871, 24.487476], [1.292038, 6.509352, 22.322128], [-0.178504, 5.617591, 24.469343], [2.690536, 9.158036, 22.202374], [1.269299, 8.235247, 24.489011], [2.860985, 4.013176, 22.247867], [2.778799, 10.774407, 24.509168], [4.253468, 6.606645, 22.228352], [2.780507, 5.680657, 24.499386], [5.663746, 8.970428, 22.203504], [4.174169, 8.227377, 24.497129], [7.094205, 11.592549, 22.167475], [5.719559, 10.746121, 24.490606], [-0.166365, 3.965861, 26.831164], [7.970539, 9.174211, 1.17859], [1.283595, 6.516689, 26.83577], [0.640162, 1.549272, 1.170832], [2.752697, 9.044853, 26.846367], [2.101695, 4.09202, 1.197129], [4.235025, 11.593534, 26.841113], [3.565394, 6.626527, 1.170883], [4.237855, 6.520641, 26.838567], [3.564279, 1.561881, 1.157874], [5.694594, 9.051315, 26.820558], [5.046688, 4.103089, 1.178192], [7.16375, 11.605342, 26.84074], [6.51788, 6.641044, 1.166072], [2.088717, 7.508902, 3.514537], [8.078248, 9.186008, 5.816698], [2.121567, 2.375388, 3.542791], [0.667391, 1.666442, 5.838782], [3.575844, 4.926452, 3.560968], [2.096792, 4.013775, 5.858996], [5.019237, 7.474828, 3.479032], [3.53531, 6.625348, 5.701776], [5.061529, 2.355038, 3.521956], [5.115448, 9.098174, 5.816886], [6.523856, 4.949295, 3.511079], [5.09186, 4.014595, 5.704694], [7.987535, 7.500013, 3.56321], [6.411688, 6.678566, 5.744156], [1.324825, 6.549077, 19.702419], [6.967459, 8.842902, 17.512583], [3.999546, 5.340914, 19.794481], [2.348858, 5.169052, 17.498902], [0.968144, 9.482277, 19.743337], [6.564415, 11.760237, 17.492131], [3.717258, 8.282819, 19.822984], [1.95675, 8.113131, 17.498845], [6.273835, 7.31063, 19.738447], [4.634865, 6.990042, 17.481905], [3.108312, 11.176034, 19.773404], [0.036236, 3.409762, 17.46947], [5.915466, 10.245425, 19.789982], [4.22025, 9.900646, 17.51822], [1.309513, 6.524093, 15.159211], [6.958332, 8.833097, 12.871439], [4.02138, 5.448818, 15.147446], [2.349773, 5.206921, 12.779862], [8.219067, 11.979985, 15.140765], [6.543927, 11.756976, 12.85435], [3.609303, 8.360455, 15.157391], [1.916832, 8.099134, 12.858782], [6.325766, 7.262495, 15.153171], [4.645263, 7.020788, 12.84632], [1.725457, 3.630644, 15.142953], [0.056235, 3.385228, 12.848977], [5.914708, 10.171825, 15.167843], [4.226837, 9.935824, 12.857891], [1.267156, 6.539287, 10.528181], [6.847485, 8.75609, 8.257269], [4.027251, 5.451357, 10.494473], [2.377984, 5.349878, 8.188919], [8.240229, 11.980193, 10.496282], [5.089632, 4.075237, 8.334485], [3.604678, 8.387162, 10.524271], [1.936122, 8.090799, 8.27694], [6.291035, 7.227627, 10.530043], [4.693582, 7.122702, 8.174058], [1.734738, 3.673809, 10.475119], [7.410532, 5.913392, 8.23506], [5.926933, 10.144068, 10.537066], [4.229208, 9.951146, 8.24814]]}, "relaxed_by_dft_angstrom": {"symbols": ["Ti", "Ti", "Ti", "Ti", "Ti", "Ti", "Ti", "Ti", "Ti", "Ti", "Ti", "Ti", "Ti", "Ti", "Ti", "Ti", "Ti", "Ti", "Ti", "Ti", "Ti", "Ti", "Ti", "Ti", "Ti", "Ti", "Ti", "Ti", "Ti", "Ti", "Ti", "Ti", "Ti", "Ti", "Ti", "Ti", "Ti", "Ti", "Ti", "Ti", "Ti", "Ti", "Ti", "Ti", "Ti", "Ti", "Ti", "Ti", "Ti", "Ti", "Ti", "Ti", "Ti", "Ti", "Ti", "Ti", "Ti", "Ti", "Ti", "Ti", "Ti", "Ti", "Ti", "Ti", "Ti", "Ti", "Ti", "Ti", "Ti", "Ti", "Ti", "Ti", "Ti", "Au", "Ti", "Ti", "Ti", "Ti", "Ti", "Ti", "Ti", "Ti", "Ti", "Ti"], "cell": [[7.33775, 2.541871, 0.0], [1.46755, 7.625613, 0.0], [-0.807153, 4.109358, 27.962689]], "positions": [[-0.143512, 3.894257, 22.212024], [5.696104, 5.668188, 24.495182], [1.29114, 6.511386, 22.296551], [-0.20713, 5.646707, 24.4756], [2.722162, 9.116167, 22.197679], [1.293183, 8.249608, 24.473671], [2.83425, 3.978721, 22.195926], [2.786673, 10.774013, 24.503763], [4.271017, 6.58592, 22.226501], [2.799284, 5.651558, 24.474939], [5.664026, 8.996353, 22.193455], [4.206437, 8.21926, 24.511318], [7.082622, 11.602213, 22.220521], [5.705807, 10.721675, 24.510381], [-0.165348, 3.968506, 26.833205], [7.979115, 9.170022, 1.16793], [1.294585, 6.511618, 26.812226], [0.660215, 1.548115, 1.171974], [2.767079, 9.055801, 26.843448], [2.110333, 4.078336, 1.167096], [4.24132, 11.592926, 26.833312], [3.562608, 6.616738, 1.169902], [4.234142, 6.516927, 26.843494], [3.564226, 1.550802, 1.166729], [5.69462, 9.047589, 26.849887], [5.041768, 4.080117, 1.193073], [7.167238, 11.594595, 26.843819], [6.514082, 6.642547, 1.177905], [2.078091, 7.496978, 3.514894], [8.04406, 9.12891, 5.7998], [2.140618, 2.388586, 3.527625], [0.697916, 1.623033, 5.813017], [3.561853, 4.917444, 3.564304], [2.115915, 3.998812, 5.861681], [5.0056, 7.478097, 3.481853], [3.54201, 6.602169, 5.745012], [5.048565, 2.29384, 3.526762], [5.085293, 9.092749, 5.900147], [6.539347, 4.920201, 3.505467], [5.112704, 3.985333, 5.690092], [8.038585, 7.465771, 3.544961], [6.439419, 6.617752, 5.695882], [1.302475, 6.529483, 19.69781], [6.923292, 8.829969, 17.514052], [4.032793, 5.371164, 19.788094], [2.366454, 5.163535, 17.515192], [0.94024, 9.472881, 19.799152], [6.567233, 11.730706, 17.482301], [3.695222, 8.319391, 19.778499], [1.94894, 8.133931, 17.51808], [6.273125, 7.287033, 19.786509], [4.633708, 6.989526, 17.482101], [3.12704, 11.193511, 19.76435], [0.030865, 3.406973, 17.481688], [5.897105, 10.241482, 19.773874], [4.236188, 9.917235, 17.491018], [1.299531, 6.524459, 15.181585], [6.959326, 8.814409, 12.867897], [4.01647, 5.436451, 15.153011], [2.342073, 5.213189, 12.797963], [8.222249, 11.981009, 15.161285], [6.558344, 11.763941, 12.848955], [3.606393, 8.353272, 15.145399], [1.901761, 8.100804, 12.867226], [6.313977, 7.253592, 15.16041], [4.636218, 7.020632, 12.841255], [1.716352, 3.633479, 15.146051], [0.049169, 3.385294, 12.83904], [5.912064, 10.165361, 15.144967], [4.216448, 9.956161, 12.848265], [1.292494, 6.57496, 10.554022], [6.843955, 8.826868, 8.273875], [4.003307, 5.423601, 10.522742], [2.378247, 5.391408, 8.142434], [8.267919, 12.020642, 10.479498], [5.108184, 4.08237, 8.289766], [3.601394, 8.385587, 10.530838], [1.973773, 8.166582, 8.219467], [6.281818, 7.230143, 10.537901], [4.669165, 7.145465, 8.191519], [1.668011, 3.738583, 10.484435], [7.371418, 5.987429, 8.15128], [5.936835, 10.170014, 10.563247], [4.223229, 10.011585, 8.304942]]}}, {"cell": "Σ7(0001) twist boundary with one Au", "site": "in place of one Ti, 0.1 Å from site 6, with like sites only 2.92 Å apart, 12 neighbours at 2.78–3.04 Å and the next at 4.14", "energy_from_the_grain_eV": -0.053, "k_mesh": [5, 5, 1], "energy_eV": -221024.38205642026, "stress_GPa": [[0.5811, 0.0139, -0.0622], [0.0139, 0.6908, 0.1804], [-0.0622, 0.1804, -0.0559]], "total_site_moment_bohr_magnetons": 0.0, "start_made_by": "relaxation in the learned potential PET-MAD", "start_angstrom": {"symbols": ["Ti", "Ti", "Ti", "Ti", "Ti", "Ti", "Ti", "Au", "Ti", "Ti", "Ti", "Ti", "Ti", "Ti", "Ti", "Ti", "Ti", "Ti", "Ti", "Ti", "Ti", "Ti", "Ti", "Ti", "Ti", "Ti", "Ti", "Ti", "Ti", "Ti", "Ti", "Ti", "Ti", "Ti", "Ti", "Ti", "Ti", "Ti", "Ti", "Ti", "Ti", "Ti", "Ti", "Ti", "Ti", "Ti", "Ti", "Ti", "Ti", "Ti", "Ti", "Ti", "Ti", "Ti", "Ti", "Ti", "Ti", "Ti", "Ti", "Ti", "Ti", "Ti", "Ti", "Ti", "Ti", "Ti", "Ti", "Ti", "Ti", "Ti", "Ti", "Ti", "Ti", "Ti", "Ti", "Ti", "Ti", "Ti", "Ti", "Ti", "Ti", "Ti", "Ti", "Ti"], "cell": [[7.33775, 2.541871, 0.0], [1.46755, 7.625613, 0.0], [-0.807153, 4.109358, 27.962689]], "positions": [[0.029993, 4.379174, 22.160803], [5.826256, 6.105244, 24.49758], [1.529261, 7.116202, 22.19888], [0.066903, 6.161104, 24.475809], [2.94586, 9.495443, 22.224665], [1.373539, 8.747559, 24.506432], [2.807973, 4.449576, 22.272548], [2.901603, 11.231222, 24.523175], [4.413118, 6.925424, 22.190982], [2.878313, 6.247961, 24.500947], [5.920808, 9.476344, 22.267784], [4.437308, 8.695651, 24.479356], [7.198401, 12.112935, 22.209004], [5.838821, 11.204992, 24.483965], [-0.014671, 4.45577, 26.833264], [8.100329, 9.710639, 1.171953], [1.446179, 7.069261, 26.855137], [0.785256, 2.062975, 1.172173], [2.912624, 9.571727, 26.845237], [2.241643, 4.626688, 1.201894], [4.339993, 12.100289, 26.831693], [3.705694, 7.157072, 1.12381], [4.375777, 7.017404, 26.807365], [3.722945, 2.067237, 1.163431], [5.878198, 9.522575, 26.8297], [5.173876, 4.612065, 1.163032], [7.264153, 12.094269, 26.860528], [6.628601, 7.143296, 1.16394], [2.214385, 7.988859, 3.497451], [8.036054, 9.698777, 5.797937], [2.244373, 2.88248, 3.535865], [0.800717, 2.026303, 5.814845], [3.739124, 5.493337, 3.536574], [2.238244, 4.618781, 5.70917], [5.172245, 8.011825, 3.511257], [3.662082, 7.242367, 5.771012], [5.161587, 2.955171, 3.50119], [5.259916, 9.697572, 5.806064], [6.668251, 5.455181, 3.498554], [5.203576, 4.693318, 5.808843], [8.070415, 8.021222, 3.530981], [6.592889, 7.103268, 5.786402], [1.130722, 5.939422, 19.781294], [6.830665, 8.327257, 17.501053], [3.92652, 5.013241, 19.815907], [2.229588, 4.693157, 17.495083], [0.848926, 8.939091, 19.773039], [6.421913, 11.30189, 17.520239], [3.401467, 7.881835, 19.813897], [1.762977, 7.582891, 17.488118], [6.128374, 6.76568, 19.706858], [4.484952, 6.545215, 17.460875], [3.012153, 10.849432, 19.875342], [-0.085664, 2.886846, 17.495386], [5.76557, 9.708174, 19.682536], [4.052325, 9.425937, 17.518119], [1.169491, 6.019211, 15.143982], [6.820556, 8.332867, 12.861928], [3.880507, 4.949814, 15.147492], [2.209576, 4.692519, 12.82783], [8.078815, 11.47787, 15.152165], [6.401842, 11.22232, 12.86463], [3.460797, 7.860679, 15.161154], [1.794069, 7.596002, 12.850804], [6.186838, 6.754802, 15.150195], [4.523373, 6.503373, 12.846857], [1.584134, 3.135293, 15.153605], [-0.095212, 2.87499, 12.861632], [5.771526, 9.668414, 15.177735], [4.097456, 9.408493, 12.861977], [1.145012, 6.050225, 10.488219], [6.823331, 8.368145, 8.211646], [3.932273, 4.924762, 10.487761], [2.217885, 4.67969, 8.312683], [8.084891, 11.460301, 10.514733], [4.962693, 3.493207, 8.246784], [3.484627, 7.802472, 10.523178], [1.867353, 7.63947, 8.224615], [6.218556, 6.764366, 10.526425], [4.59592, 6.456416, 8.215391], [1.569214, 3.076762, 10.494334], [7.177275, 5.419949, 8.238859], [5.75105, 9.644102, 10.531461], [4.045916, 9.359468, 8.227928]]}, "relaxed_by_dft_angstrom": {"symbols": ["Ti", "Ti", "Ti", "Ti", "Ti", "Ti", "Ti", "Au", "Ti", "Ti", "Ti", "Ti", "Ti", "Ti", "Ti", "Ti", "Ti", "Ti", "Ti", "Ti", "Ti", "Ti", "Ti", "Ti", "Ti", "Ti", "Ti", "Ti", "Ti", "Ti", "Ti", "Ti", "Ti", "Ti", "Ti", "Ti", "Ti", "Ti", "Ti", "Ti", "Ti", "Ti", "Ti", "Ti", "Ti", "Ti", "Ti", "Ti", "Ti", "Ti", "Ti", "Ti", "Ti", "Ti", "Ti", "Ti", "Ti", "Ti", "Ti", "Ti", "Ti", "Ti", "Ti", "Ti", "Ti", "Ti", "Ti", "Ti", "Ti", "Ti", "Ti", "Ti", "Ti", "Ti", "Ti", "Ti", "Ti", "Ti", "Ti", "Ti", "Ti", "Ti", "Ti", "Ti"], "cell": [[7.33775, 2.541871, 0.0], [1.46755, 7.625613, 0.0], [-0.807153, 4.109358, 27.962689]], "positions": [[0.026745, 4.375434, 22.14381], [5.820576, 6.100202, 24.50108], [1.536887, 7.114132, 22.186469], [0.080519, 6.163692, 24.471375], [2.955176, 9.472661, 22.238778], [1.372593, 8.740368, 24.504851], [2.803499, 4.443367, 22.258162], [2.90464, 11.227636, 24.523587], [4.418663, 6.916891, 22.149792], [2.895724, 6.266123, 24.492737], [5.914996, 9.479244, 22.242548], [4.475205, 8.684818, 24.471691], [7.197748, 12.117344, 22.172701], [5.849094, 11.179687, 24.47822], [-0.020968, 4.461066, 26.82517], [8.101394, 9.710733, 1.172054], [1.440396, 7.057204, 26.881911], [0.78234, 2.053386, 1.178364], [2.908814, 9.563386, 26.841105], [2.241687, 4.621966, 1.198301], [4.349754, 12.102778, 26.825706], [3.705792, 7.153117, 1.115737], [4.373956, 7.024137, 26.821933], [3.725845, 2.058947, 1.162975], [5.874092, 9.518195, 26.848408], [5.165934, 4.606401, 1.164548], [7.262393, 12.094208, 26.875373], [6.629654, 7.139946, 1.165519], [2.216835, 7.98534, 3.502218], [8.038309, 9.692909, 5.803288], [2.244386, 2.882993, 3.538921], [0.804414, 2.02337, 5.818795], [3.737919, 5.491082, 3.540703], [2.238205, 4.617365, 5.713398], [5.173226, 8.011532, 3.518793], [3.667356, 7.24327, 5.776114], [5.162098, 2.953567, 3.51207], [5.260546, 9.696777, 5.802775], [6.668219, 5.452081, 3.502442], [5.204255, 4.688629, 5.813459], [8.069759, 8.019251, 3.534182], [6.59611, 7.099628, 5.789078], [1.123069, 5.948585, 19.787398], [6.830119, 8.333386, 17.490327], [3.92386, 5.024681, 19.83145], [2.222774, 4.689755, 17.511892], [0.833462, 8.936712, 19.756328], [6.42077, 11.312419, 17.509916], [3.399, 7.894235, 19.7929], [1.760084, 7.580467, 17.486639], [6.122845, 6.75997, 19.704046], [4.47995, 6.548264, 17.4582], [3.017395, 10.851343, 19.903146], [-0.063198, 2.883138, 17.500183], [5.764917, 9.711926, 19.676656], [4.05376, 9.439038, 17.521173], [1.171977, 6.017246, 15.149321], [6.818948, 8.332194, 12.863121], [3.872561, 4.94798, 15.150996], [2.207333, 4.694738, 12.833432], [8.079285, 11.476157, 15.15008], [6.401918, 11.226641, 12.86476], [3.460225, 7.864474, 15.159104], [1.793057, 7.596095, 12.852181], [6.184223, 6.74763, 15.156206], [4.523268, 6.508134, 12.848735], [1.583537, 3.135251, 15.163083], [-0.095547, 2.878423, 12.86229], [5.768721, 9.670987, 15.173981], [4.09487, 9.412632, 12.86318], [1.143038, 6.051587, 10.492252], [6.820199, 8.376732, 8.208263], [3.928311, 4.927664, 10.491761], [2.213947, 4.685209, 8.314195], [8.087546, 11.463359, 10.512349], [4.96115, 3.505689, 8.250885], [3.481068, 7.805615, 10.521993], [1.860676, 7.64793, 8.226551], [6.21571, 6.767428, 10.525015], [4.589335, 6.462621, 8.217394], [1.56723, 3.081026, 10.497814], [7.174024, 5.427907, 8.237007], [5.750827, 9.6464, 10.531738], [4.041832, 9.368079, 8.227903]]}}, {"cell": "Σ7(0001) twist boundary with one Au", "site": "in place of one Ti, 0.0 Å from site 7, with like sites only 2.84 Å apart, 12 neighbours at 2.85–2.99 Å and the next at 4.14", "energy_from_the_grain_eV": 0.001, "k_mesh": [5, 5, 1], "energy_eV": -221024.3279398788, "stress_GPa": [[0.6447, 0.008, 0.0625], [0.008, 0.6225, 0.0113], [0.0625, 0.0113, -0.0704]], "total_site_moment_bohr_magnetons": 0.0, "start_made_by": "relaxation in the learned potential PET-MAD", "start_angstrom": {"symbols": ["Ti", "Ti", "Ti", "Ti", "Ti", "Ti", "Ti", "Ti", "Ti", "Ti", "Ti", "Ti", "Ti", "Ti", "Ti", "Ti", "Au", "Ti", "Ti", "Ti", "Ti", "Ti", "Ti", "Ti", "Ti", "Ti", "Ti", "Ti", "Ti", "Ti", "Ti", "Ti", "Ti", "Ti", "Ti", "Ti", "Ti", "Ti", "Ti", "Ti", "Ti", "Ti", "Ti", "Ti", "Ti", "Ti", "Ti", "Ti", "Ti", "Ti", "Ti", "Ti", "Ti", "Ti", "Ti", "Ti", "Ti", "Ti", "Ti", "Ti", "Ti", "Ti", "Ti", "Ti", "Ti", "Ti", "Ti", "Ti", "Ti", "Ti", "Ti", "Ti", "Ti", "Ti", "Ti", "Ti", "Ti", "Ti", "Ti", "Ti", "Ti", "Ti", "Ti", "Ti"], "cell": [[7.33775, 2.541871, 0.0], [1.46755, 7.625613, 0.0], [-0.807153, 4.109358, 27.962689]], "positions": [[-0.018798, 4.554322, 22.220161], [5.816295, 6.253203, 24.528481], [1.41814, 7.132013, 22.295064], [-0.015993, 6.222317, 24.489207], [2.823262, 9.544874, 22.195186], [1.347973, 8.767514, 24.51688], [2.761488, 4.554029, 22.204128], [2.862137, 11.24576, 24.495853], [4.357365, 6.98071, 22.218769], [2.849508, 6.266081, 24.498101], [5.800407, 9.630411, 22.291478], [4.338727, 8.763018, 24.456355], [7.23886, 12.228491, 22.203291], [5.766126, 11.392711, 24.457275], [-0.020939, 4.474763, 26.834936], [8.067146, 9.740221, 1.160024], [1.396404, 7.08409, 26.844191], [0.771367, 2.111648, 1.16169], [2.902876, 9.578296, 26.842739], [2.196715, 4.637097, 1.196892], [4.275134, 12.137477, 26.8397], [3.663742, 7.154323, 1.194267], [4.362011, 7.145743, 26.830314], [3.663642, 2.141474, 1.168499], [5.796893, 9.6801, 26.808857], [5.198811, 4.677409, 1.181719], [7.18774, 12.159489, 26.840986], [6.578631, 7.225314, 1.180426], [2.178535, 8.028159, 3.490508], [8.024396, 9.722977, 5.800907], [2.214334, 2.918044, 3.482245], [0.797721, 2.042598, 5.806459], [3.712084, 5.508338, 3.535984], [2.22061, 4.639292, 5.706275], [5.14081, 8.050035, 3.512477], [3.648287, 7.257749, 5.785196], [5.14055, 2.973512, 3.497133], [5.244448, 9.720897, 5.796289], [6.652804, 5.496397, 3.500217], [5.192609, 4.707434, 5.80946], [8.058724, 8.061649, 3.529435], [6.573355, 7.119694, 5.792172], [1.23549, 5.904103, 19.813512], [6.896875, 8.228144, 17.525009], [4.003638, 4.908767, 19.784403], [2.284799, 4.640063, 17.47988], [0.882043, 8.848888, 19.783869], [6.469703, 11.208124, 17.514902], [3.464289, 7.818721, 19.771193], [1.816309, 7.516903, 17.491009], [6.186713, 6.621581, 19.783418], [4.552226, 6.481253, 17.482133], [3.091146, 10.765855, 19.75562], [-0.050017, 2.815004, 17.496042], [5.835486, 9.590285, 19.689584], [4.108805, 9.360061, 17.513302], [1.208175, 5.963258, 15.148724], [6.851998, 8.287221, 12.862409], [3.928785, 4.887182, 15.144962], [2.240991, 4.647896, 12.825435], [8.123881, 11.419273, 15.148157], [6.432566, 11.17511, 12.86401], [3.50072, 7.794436, 15.155806], [1.826226, 7.550759, 12.851316], [6.23265, 6.698894, 15.15878], [4.555925, 6.4566, 12.849316], [1.626947, 3.077444, 15.14144], [-0.063843, 2.829454, 12.859138], [5.819449, 9.600319, 15.180871], [4.129822, 9.362459, 12.861415], [1.166697, 6.014846, 10.488104], [6.837671, 8.352077, 8.216494], [3.951851, 4.892536, 10.488052], [2.232189, 4.652119, 8.308689], [8.104718, 11.42806, 10.512909], [4.973812, 3.474587, 8.239143], [3.506645, 7.770275, 10.524639], [1.874374, 7.615088, 8.23259], [6.238805, 6.732277, 10.527579], [4.603714, 6.436449, 8.213444], [1.58882, 3.040706, 10.488998], [7.180719, 5.403087, 8.234127], [5.771054, 9.612347, 10.52837], [4.055087, 9.332404, 8.215935]]}, "relaxed_by_dft_angstrom": {"symbols": ["Ti", "Ti", "Ti", "Ti", "Ti", "Ti", "Ti", "Ti", "Ti", "Ti", "Ti", "Ti", "Ti", "Ti", "Ti", "Ti", "Au", "Ti", "Ti", "Ti", "Ti", "Ti", "Ti", "Ti", "Ti", "Ti", "Ti", "Ti", "Ti", "Ti", "Ti", "Ti", "Ti", "Ti", "Ti", "Ti", "Ti", "Ti", "Ti", "Ti", "Ti", "Ti", "Ti", "Ti", "Ti", "Ti", "Ti", "Ti", "Ti", "Ti", "Ti", "Ti", "Ti", "Ti", "Ti", "Ti", "Ti", "Ti", "Ti", "Ti", "Ti", "Ti", "Ti", "Ti", "Ti", "Ti", "Ti", "Ti", "Ti", "Ti", "Ti", "Ti", "Ti", "Ti", "Ti", "Ti", "Ti", "Ti", "Ti", "Ti", "Ti", "Ti", "Ti", "Ti"], "cell": [[7.33775, 2.541871, 0.0], [1.46755, 7.625613, 0.0], [-0.807153, 4.109358, 27.962689]], "positions": [[-0.017286, 4.541213, 22.203297], [5.815841, 6.238608, 24.515683], [1.426703, 7.133423, 22.281696], [-0.029266, 6.193041, 24.484436], [2.823941, 9.537227, 22.193011], [1.342716, 8.769717, 24.50777], [2.764695, 4.540202, 22.208621], [2.85911, 11.238887, 24.480624], [4.363662, 6.973299, 22.216454], [2.863538, 6.243745, 24.500056], [5.800427, 9.616499, 22.282283], [4.340545, 8.751101, 24.439444], [7.237998, 12.216594, 22.186799], [5.769307, 11.37753, 24.440552], [-0.01888, 4.456645, 26.840239], [8.074385, 9.733281, 1.182491], [1.390326, 7.073884, 26.807199], [0.767596, 2.107448, 1.160136], [2.911219, 9.563644, 26.846899], [2.205592, 4.637142, 1.196307], [4.275251, 12.128076, 26.842573], [3.663634, 7.161219, 1.216477], [4.375165, 7.13788, 26.838614], [3.673696, 2.13573, 1.158906], [5.800336, 9.671747, 26.812754], [5.194876, 4.667161, 1.206314], [7.187607, 12.150337, 26.842086], [6.585622, 7.219516, 1.204529], [2.178745, 8.048494, 3.505776], [8.020509, 9.730109, 5.819414], [2.221907, 2.929166, 3.463069], [0.802096, 2.058729, 5.804479], [3.702633, 5.5105, 3.543749], [2.219423, 4.640079, 5.72009], [5.145861, 8.057926, 3.521466], [3.643911, 7.262688, 5.792058], [5.134181, 2.964647, 3.502906], [5.227019, 9.732343, 5.784043], [6.660375, 5.499111, 3.50219], [5.191817, 4.715771, 5.807904], [8.081243, 8.058371, 3.538293], [6.567822, 7.12862, 5.793564], [1.221173, 5.917176, 19.808647], [6.891516, 8.244277, 17.519106], [3.992581, 4.925195, 19.786985], [2.280745, 4.648276, 17.480772], [0.868198, 8.866229, 19.769271], [6.464223, 11.219964, 17.508952], [3.452626, 7.828124, 19.784215], [1.813262, 7.526731, 17.493819], [6.177561, 6.644307, 19.772381], [4.547876, 6.490932, 17.483059], [3.072179, 10.781824, 19.768147], [-0.052353, 2.827904, 17.495106], [5.823994, 9.61044, 19.688386], [4.102421, 9.369284, 17.51546], [1.206076, 5.968717, 15.149206], [6.853287, 8.288053, 12.861992], [3.926266, 4.892508, 15.144936], [2.243484, 4.648024, 12.82583], [8.121546, 11.422097, 15.148687], [6.435265, 11.175557, 12.862471], [3.49867, 7.798439, 15.159484], [1.830789, 7.553528, 12.851367], [6.228921, 6.703566, 15.15819], [4.557642, 6.458299, 12.848802], [1.624028, 3.082332, 15.144045], [-0.06272, 2.832332, 12.85865], [5.815426, 9.605524, 15.1793], [4.132542, 9.363639, 12.860655], [1.173177, 6.010566, 10.494214], [6.846888, 8.347911, 8.22217], [3.954372, 4.889164, 10.492107], [2.23728, 4.644663, 8.312171], [8.105964, 11.426715, 10.509904], [4.979123, 3.473414, 8.234099], [3.51282, 7.769138, 10.525528], [1.875008, 7.607348, 8.240817], [6.243235, 6.727917, 10.526183], [4.604954, 6.429477, 8.214829], [1.591081, 3.035489, 10.491489], [7.186218, 5.396184, 8.233989], [5.774691, 9.612138, 10.52457], [4.064959, 9.329834, 8.209715]]}}], "run_times": ["r²SCAN lattice constants in the DFT code (2 atoms): 86 s on 16 vCPUs (Intel Xeon).", "r²SCAN equation of state in the DFT code (2 atoms): 23 s on 16 vCPUs (Intel Xeon).", "vibrations with the learned potential PET-MAD (96 atoms): 45 s on 16 vCPUs (AMD EPYC).", "search for sites, and vibrations, with the learned potential PET-MAD, 4 runs (84 to 112 atoms): 113 to 411 s each on 16 vCPUs (AMD EPYC, Intel Xeon).", "r²SCAN relaxation, 15 runs (84 to 113 atoms): 31 to 2,477 s each on 16 vCPUs (AMD EPYC, Intel Xeon).", "search for the boundary's structure with the learned potential PET-MAD, 3 runs (84 to 112 atoms): 113 to 236 s each on 16 vCPUs (AMD EPYC, Intel Xeon)."]}